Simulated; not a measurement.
{"series": "The resistance that Ag adds to conductors' grain boundaries", "what_changes": "the conductor and its boundary, and with them the coverage, which is the calculated one nearest 3 guests per nm²", "about": "These values are gathered from the members' own records, and the series may have further members that aren't given here. A pair of members is compared in the methods that have both. The methods disagree on it if two put it in opposite orders, each by more than any stated margin, and it's otherwise too close to tell if one is within that margin. Signs are counted likewise. A percentage is null where the mean size is within the margin. Agreement between methods doesn't show that they're right.", "quantities": [{"quantity": "the added specific resistance, in fΩ m²", "methods_and_checks": [{"for": ["Ag at the Σ11 (113)[1-10] symmetric tilt boundary of Cu (fcc), 3.14 per nm²", "Ag at the Σ11 (332)[1-10] symmetric tilt boundary of Cu (fcc), 3.34 per nm²", "Ag at the Σ13 (320)[001] symmetric tilt boundary of Cu (fcc), 4.34 per nm²", "Ag at the Σ13 (431)[-111] symmetric tilt boundary of Cu (fcc), 3.07 per nm²", "Ag at the Σ13 (510)[001] symmetric tilt boundary of Cu (fcc), 3.07 per nm²", "Ag at the Σ17 (410)[001] symmetric tilt boundary of Cu (fcc), 3.79 per nm²", "Ag at the Σ19 (331)[1-10] symmetric tilt boundary of Cu (fcc), 3.59 per nm²", "Ag at the Σ27 (115)[1-10] symmetric tilt boundary of Cu (fcc), 3.01 per nm²", "Ag at the Σ3 (111)[1-10] symmetric tilt boundary of Cu (fcc), 3.01 per nm²", "Ag at the Σ3 (112)[1-10] symmetric tilt boundary of Cu (fcc), 3.19 per nm²", "Ag at the Σ5 (001) twist boundary of Cu (fcc), 3.13 per nm²", "Ag at the Σ5 (210)[001] symmetric tilt boundary of Cu (fcc), 3.5 per nm²", "Ag at the Σ5 (310)[001] symmetric tilt boundary of Cu (fcc), 2.47 per nm²", "Ag at the Σ7 (111) twist boundary of Cu (fcc), 2.58 per nm²", "Ag at the Σ7 (321)[-111] symmetric tilt boundary of Cu (fcc), 4.18 per nm²", "Ag at the Σ9 (111)/(-1-15)[1-10] asymmetric tilt boundary of Cu (fcc), 3.01 per nm²", "Ag at the Σ9 (114)[1-10] symmetric tilt boundary of Cu (fcc), 3.69 per nm²", "Ag at the Σ9 (221)[1-10] symmetric tilt boundary of Cu (fcc), 2.61 per nm²", "Ag at the (10-11)[1-210] symmetric tilt boundary of Ru (hcp), 2.53 per nm²", "Ag at the (10-12)[1-210] symmetric tilt boundary of Ru (hcp), 2.92 per nm²", "Ag at the (10-13)[1-210] symmetric tilt boundary of Ru (hcp), 2.25 per nm²", "Ag at the (11-21)[1-100] symmetric tilt boundary of Ru (hcp), 2.39 per nm²", "Ag at the (11-22)[1-100] symmetric tilt boundary of Ru (hcp), 4.23 per nm²", "Ag at the (11-23)[1-100] symmetric tilt boundary of Ru (hcp), 3.63 per nm²", "Ag at the (11-24)[1-100] symmetric tilt boundary of Ru (hcp), 3.1 per nm²", "Ag at the (20-21)[1-210] symmetric tilt boundary of Ru (hcp), 4.18 per nm²", "Ag at the (21-31) twin boundary of Ru (hcp), 3.21 per nm²", "Ag at the Σ11 (113)[1-10] symmetric tilt boundary of Mo (bcc), 3.04 per nm²", "Ag at the Σ11 (113)[1-10] symmetric tilt boundary of Rh (fcc), 2.78 per nm²", "Ag at the Σ11 (332)[1-10] symmetric tilt boundary of Mo (bcc), 4.3 per nm²", "Ag at the Σ13 (431)[-111] symmetric tilt boundary of Mo (bcc), 3.95 per nm²", "Ag at the Σ13 (510)[001] symmetric tilt boundary of Mo (bcc), 3.95 per nm²", "Ag at the Σ17 (530)[001] symmetric tilt boundary of Mo (bcc), 3.46 per nm²", "Ag at the Σ19 (116)[1-10] symmetric tilt boundary of Mo (bcc), 3.27 per nm²", "Ag at the Σ3 (110) twist boundary of Mo (bcc), 2.37 per nm²", "Ag at the Σ3 (111)[1-10] symmetric tilt boundary of Mo (bcc), 2.91 per nm²", "Ag at the Σ3 (111)[1-10] symmetric tilt boundary of Rh (fcc), 3.2 per nm²", "Ag at the Σ3 (112)[1-10] symmetric tilt boundary of Mo (bcc), 2.74 per nm²", "Ag at the Σ3 (112)[1-10] symmetric tilt boundary of Rh (fcc), 2.83 per nm²", "Ag at the Σ5 (001) twist boundary of Mo (bcc), 2.01 per nm²", "Ag at the Σ5 (001) twist boundary of Rh (fcc), 2.77 per nm²", "Ag at the Σ5 (210)[001] symmetric tilt boundary of Mo (bcc), 1.13 per nm²", "Ag at the Σ5 (210)[001] symmetric tilt boundary of Rh (fcc), 3.1 per nm²", "Ag at the Σ5 (310)[001] symmetric tilt boundary of Mo (bcc), 3.19 per nm²", "Ag at the Σ5 (310)[001] symmetric tilt boundary of Rh (fcc), 4.38 per nm²", "Ag at the Σ7 (0001) twist boundary of Ru (hcp), 2.26 per nm²", "Ag at the Σ7 (21-30)[0001] symmetric tilt boundary of Ru (hcp), 3.28 per nm²", "Ag at the Σ7 (321)[-111] symmetric tilt boundary of Mo (bcc), 2.69 per nm²", "Ag at the Σ7 (321)[-111] symmetric tilt boundary of Rh (fcc), 3.7 per nm²", "Ag at the Σ9 (114)[1-10] symmetric tilt boundary of Mo (bcc), 2.37 per nm²", "Ag at the Σ9 (114)[1-10] symmetric tilt boundary of Rh (fcc), 3.26 per nm²", "Ag at the Σ9 (221)[1-10] symmetric tilt boundary of Mo (bcc), 3.36 per nm²", "Ag at the Σ9 (221)[1-10] symmetric tilt boundary of Rh (fcc), 2.31 per nm²", "Ag in place of Al at the (101)[010] symmetric tilt boundary of CuAl2 (θ phase), 4.34 per nm²", "Ag in place of Al at the (112)[1-10] symmetric tilt boundary of CuAl2 (θ phase), 1.21 per nm²", "Ag in place of Al at the (211) twin boundary of CuAl2 (θ phase), 2.71 per nm²", "Ag in place of Al at the Σ3 (111)[1-10] symmetric tilt boundary of NiAl (CsCl type), 3.52 per nm²", "Ag in place of Al at the Σ3 (111)[1-10] symmetric tilt boundary of RuAl (CsCl type), 3.24 per nm²", "Ag in place of Al at the Σ3 (112)[1-10] symmetric tilt boundary of NiAl (CsCl type), 2.49 per nm²", "Ag in place of Al at the Σ3 (112)[1-10] symmetric tilt boundary of RuAl (CsCl type), 2.29 per nm²", "Ag in place of Al at the Σ5 (210)[001] symmetric tilt boundary of Al3Sc (L12), 2.68 per nm²", "Ag in place of Al at the Σ5 (310)[001] symmetric tilt boundary of Al3Sc (L12), 1.89 per nm²", "Ag in place of Al at the Σ5 (310)[001] symmetric tilt boundary of CuAl2 (θ phase), 2.2 per nm²", "Ag in place of Al at the Σ5 (310)[001] symmetric tilt boundary of NiAl (CsCl type), 3.86 per nm²", "Ag in place of Al at the Σ5 (310)[001] symmetric tilt boundary of RuAl (CsCl type), 3.55 per nm²", "Ag in place of Co at the Σ11 (113)[1-10] symmetric tilt boundary of CoSi2 (fluorite), 2.13 per nm²", "Ag in place of Cu at the (101)[010] symmetric tilt boundary of CuAl2 (θ phase), 4.34 per nm²", "Ag in place of Cu at the (112)[1-10] symmetric tilt boundary of CuAl2 (θ phase), 1.21 per nm²", "Ag in place of Cu at the (211) twin boundary of CuAl2 (θ phase), 2.71 per nm²", "Ag in place of Cu at the Σ5 (310)[001] symmetric tilt boundary of CuAl2 (θ phase), 2.2 per nm²", "Ag in place of Mo at the (112)[1-10] symmetric tilt boundary of MoSi2 (C11b), 2.44 per nm²", "Ag in place of Ni at the (110) twin boundary of NiSi (MnP type), 2.94 per nm²", "Ag in place of Ni at the Σ3 (111)[1-10] symmetric tilt boundary of NiAl (CsCl type), 3.52 per nm²", "Ag in place of Ni at the Σ3 (112)[1-10] symmetric tilt boundary of NiAl (CsCl type), 2.49 per nm²", "Ag in place of Ni at the Σ5 (310)[001] symmetric tilt boundary of NiAl (CsCl type), 3.86 per nm²", "Ag in place of Ru at the Σ3 (111)[1-10] symmetric tilt boundary of RuAl (CsCl type), 3.24 per nm²", "Ag in place of Ru at the Σ3 (112)[1-10] symmetric tilt boundary of RuAl (CsCl type), 2.29 per nm²", "Ag in place of Ru at the Σ5 (310)[001] symmetric tilt boundary of RuAl (CsCl type), 3.55 per nm²", "Ag in place of Sc at the Σ5 (210)[001] symmetric tilt boundary of Al3Sc (L12), 2.68 per nm²", "Ag in place of Si at the (011) twin boundary of NiSi (MnP type), 3.01 per nm²", "Ag in place of Si at the (011) twin boundary of TiSi2 (C54), 3.53 per nm²", "Ag in place of Si at the (110) twin boundary of NiSi (MnP type), 2.94 per nm²", "Ag in place of Si at the (112)[1-10] symmetric tilt boundary of MoSi2 (C11b), 1.22 per nm²", "Ag in place of Si at the Σ11 (113)[1-10] symmetric tilt boundary of CoSi2 (fluorite), 2.13 per nm²", "Ag in place of Ti at the (011) twin boundary of TiSi2 (C54), 3.53 per nm²", "Ag in place of Ti at the (113) twin boundary of TiSi2 (C54), 2.79 per nm²"], "about": "Landauer transmission from plane-wave DFT, in r²SCAN, PBEsol and LAK (the meta-GGA of Lebeda, Aschebrock and Kümmel), across one flat, ordered boundary that r²SCAN relaxed from potentials' proposals. The resistance leaves out the perfect crystals' ballistic one. We found no usable measurement of what a known amount of an impurity adds to a boundary's resistance. On elemental metals' clean boundaries this method missed its lab check, as in earlier studies, since real polycrystals resisted up to several times as much. The guests are an ordered array, relaxed from the lowest site that a dilute search found."}, {"for": ["Ag at the Σ11 (113)[1-10] symmetric tilt boundary of Ir (fcc), 2.72 per nm²", "Ag at the Σ3 (111)[1-10] symmetric tilt boundary of W (bcc), 2.87 per nm²", "Ag at the Σ3 (112)[1-10] symmetric tilt boundary of Ir (fcc), 2.76 per nm²", "Ag at the Σ3 (112)[1-10] symmetric tilt boundary of W (bcc), 2.71 per nm²", "Ag at the Σ5 (001) twist boundary of Ir (fcc), 2.71 per nm²", "Ag at the Σ5 (210)[001] symmetric tilt boundary of Ir (fcc), 3.03 per nm²", "Ag at the Σ5 (210)[001] symmetric tilt boundary of W (bcc), 1.11 per nm²", "Ag at the Σ5 (310)[001] symmetric tilt boundary of Ir (fcc), 4.28 per nm²", "Ag at the Σ5 (310)[001] symmetric tilt boundary of W (bcc), 3.15 per nm²", "Ag at the Σ7 (321)[-111] symmetric tilt boundary of Ir (fcc), 3.62 per nm²"], "about": "Landauer transmission from plane-wave DFT, in r²SCAN, PBEsol, LAK (the meta-GGA of Lebeda, Aschebrock and Kümmel) and PBEsol+SOC (with spin–orbit coupling), across one flat, ordered boundary that r²SCAN relaxed from potentials' proposals. The resistance leaves out the perfect crystals' ballistic one. We found no usable measurement of what a known amount of an impurity adds to a boundary's resistance. On elemental metals' clean boundaries this method missed its lab check, as in earlier studies, since real polycrystals resisted up to several times as much. The guests are an ordered array, relaxed from the lowest site that a dilute search found."}], "members": [{"member": "Ag at the Σ11 (113)[1-10] symmetric tilt boundary of Cu (fcc), 3.14 per nm²", "note": "The clean boundary has 0.065 fΩ m² in r²SCAN. In r²SCAN and PBEsol and LAK this cell or the clean one lacks the second, refined self-consistent run, so their difference is less sure.", "r²SCAN": 0.0123, "PBEsol": 0.012, "LAK": 0.0133}, {"member": "Ag at the Σ11 (332)[1-10] symmetric tilt boundary of Cu (fcc), 3.34 per nm²", "note": "The clean boundary has 0.183 fΩ m² in r²SCAN. In r²SCAN and PBEsol and LAK this cell or the clean one lacks the second, refined self-consistent run, so their difference is less sure.", "r²SCAN": 0.014, "PBEsol": 0.013, "LAK": 0.015}, {"member": "Ag at the Σ13 (320)[001] symmetric tilt boundary of Cu (fcc), 4.34 per nm²", "note": "The clean boundary has 0.117 fΩ m² in r²SCAN. In r²SCAN and PBEsol and LAK this cell or the clean one lacks the second, refined self-consistent run, so their difference is less sure.", "r²SCAN": 0.056, "PBEsol": 0.052, "LAK": 0.062}, {"member": "Ag at the Σ13 (431)[-111] symmetric tilt boundary of Cu (fcc), 3.07 per nm²", "note": "The clean boundary has 0.141 fΩ m² in r²SCAN. In r²SCAN and PBEsol and LAK this cell or the clean one lacks the second, refined self-consistent run, so their difference is less sure.", "r²SCAN": 0.027, "PBEsol": 0.027, "LAK": 0.028}, {"member": "Ag at the Σ13 (510)[001] symmetric tilt boundary of Cu (fcc), 3.07 per nm²", "note": "The clean boundary has 0.112 fΩ m² in r²SCAN. In r²SCAN and PBEsol and LAK this cell or the clean one lacks the second, refined self-consistent run, so their difference is less sure.", "r²SCAN": 0.024, "PBEsol": 0.023, "LAK": 0.026}, {"member": "Ag at the Σ17 (410)[001] symmetric tilt boundary of Cu (fcc), 3.79 per nm²", "note": "The clean boundary has 0.129 fΩ m² in r²SCAN. In r²SCAN and PBEsol and LAK this cell or the clean one lacks the second, refined self-consistent run, so their difference is less sure.", "r²SCAN": 0.03, "PBEsol": 0.029, "LAK": 0.033}, {"member": "Ag at the Σ19 (331)[1-10] symmetric tilt boundary of Cu (fcc), 3.59 per nm²", "note": "The clean boundary has 0.255 fΩ m² in r²SCAN. In r²SCAN and PBEsol and LAK this cell or the clean one lacks the second, refined self-consistent run, so their difference is less sure.", "r²SCAN": 0.058, "PBEsol": 0.054, "LAK": 0.063}, {"member": "Ag at the Σ27 (115)[1-10] symmetric tilt boundary of Cu (fcc), 3.01 per nm²", "note": "The clean boundary has 0.121 fΩ m² in r²SCAN. The bicrystal in which it was searched was distorted even in its grains' middles, so thicker grains may have another form. In r²SCAN and PBEsol and LAK this cell or the clean one lacks the second, refined self-consistent run, so their difference is less sure.", "r²SCAN": 0.015, "PBEsol": 0.014, "LAK": 0.019}, {"member": "Ag at the Σ3 (111)[1-10] symmetric tilt boundary of Cu (fcc), 3.01 per nm²", "note": "The clean boundary has 0.0251 fΩ m² in r²SCAN. In r²SCAN the guest hardly binds to this boundary, if at all, so it wouldn't gather there. Its site lies 0.0 Å from the plane. In r²SCAN and PBEsol and LAK this cell or the clean one lacks the second, refined self-consistent run, so their difference is less sure.", "r²SCAN": 0.0294, "PBEsol": 0.0292, "LAK": 0.0313}, {"member": "Ag at the Σ3 (112)[1-10] symmetric tilt boundary of Cu (fcc), 3.19 per nm²", "note": "The clean boundary has 0.105 fΩ m² in r²SCAN. In r²SCAN and PBEsol and LAK this cell or the clean one lacks the second, refined self-consistent run, so their difference is less sure.", "r²SCAN": 0.039, "PBEsol": 0.037, "LAK": 0.043}, {"member": "Ag at the Σ5 (001) twist boundary of Cu (fcc), 3.13 per nm²", "note": "The clean boundary has 0.158 fΩ m² in r²SCAN. In r²SCAN and PBEsol and LAK this cell or the clean one lacks the second, refined self-consistent run, so their difference is less sure.", "r²SCAN": 0.006, "PBEsol": 0.005, "LAK": 0.006}, {"member": "Ag at the Σ5 (210)[001] symmetric tilt boundary of Cu (fcc), 3.5 per nm²", "note": "The clean boundary has 0.142 fΩ m² in r²SCAN.", "r²SCAN": 0.049, "PBEsol": 0.046, "LAK": 0.053}, {"member": "Ag at the Σ5 (310)[001] symmetric tilt boundary of Cu (fcc), 2.47 per nm²", "note": "The clean boundary has 0.153 fΩ m² in r²SCAN.", "r²SCAN": 0.016, "PBEsol": 0.015, "LAK": 0.018}, {"member": "Ag at the Σ7 (111) twist boundary of Cu (fcc), 2.58 per nm²", "note": "The clean boundary has 0.104 fΩ m² in r²SCAN. From its start at the searched site the grains slid by 0.4 Å, and neighbours' distances changed by up to 2.0 Å. So the boundary has changed its form, and the added resistance includes that. In r²SCAN and PBEsol and LAK this cell or the clean one lacks the second, refined self-consistent run, so their difference is less sure.", "r²SCAN": 0.016, "PBEsol": 0.016, "LAK": 0.016}, {"member": "Ag at the Σ7 (321)[-111] symmetric tilt boundary of Cu (fcc), 4.18 per nm²", "note": "The clean boundary has 0.157 fΩ m² in r²SCAN. From its start at the searched site the grains slid by 0.4 Å, and neighbours' distances changed by up to 0.3 Å. So the boundary has changed its form, and the added resistance includes that. In r²SCAN and PBEsol and LAK this cell or the clean one lacks the second, refined self-consistent run, so their difference is less sure.", "r²SCAN": 0.03, "PBEsol": 0.029, "LAK": 0.031}, {"member": "Ag at the Σ9 (111)/(-1-15)[1-10] asymmetric tilt boundary of Cu (fcc), 3.01 per nm²", "note": "The clean boundary has 0.143 fΩ m² in r²SCAN. A lower candidate was set aside, since its grains had distorted to their middles or its relaxation hadn't ended. In r²SCAN and PBEsol and LAK this cell or the clean one lacks the second, refined self-consistent run, so their difference is less sure.", "r²SCAN": 0.013, "PBEsol": 0.013, "LAK": 0.014}, {"member": "Ag at the Σ9 (114)[1-10] symmetric tilt boundary of Cu (fcc), 3.69 per nm²", "note": "The clean boundary has 0.118 fΩ m² in r²SCAN. Few or none of the search's random starts led straight to this form, so a lower one may well exist. In r²SCAN and PBEsol and LAK this cell or the clean one lacks the second, refined self-consistent run, so their difference is less sure.", "r²SCAN": 0.016, "PBEsol": 0.015, "LAK": 0.017}, {"member": "Ag at the Σ9 (221)[1-10] symmetric tilt boundary of Cu (fcc), 2.61 per nm²", "note": "The clean boundary has 0.248 fΩ m² in r²SCAN.", "r²SCAN": 0.012, "PBEsol": 0.011, "LAK": 0.013}, {"member": "Ag at the (10-11)[1-210] symmetric tilt boundary of Ru (hcp), 2.53 per nm²", "note": "The clean boundary has 0.284 fΩ m² in r²SCAN. In r²SCAN and PBEsol and LAK this cell or the clean one lacks the second, refined self-consistent run, so their difference is less sure.", "r²SCAN": 0.183, "PBEsol": 0.182, "LAK": 0.186}, {"member": "Ag at the (10-12)[1-210] symmetric tilt boundary of Ru (hcp), 2.92 per nm²", "note": "The clean boundary has 0.544 fΩ m² in r²SCAN. In r²SCAN and PBEsol and LAK this cell or the clean one lacks the second, refined self-consistent run, so their difference is less sure. In the transmission's longer slab r²SCAN leaves a force of 0.12 eV/Å on a relaxed atom.", "r²SCAN": 0.045, "PBEsol": 0.045, "LAK": 0.045}, {"member": "Ag at the (10-13)[1-210] symmetric tilt boundary of Ru (hcp), 2.25 per nm²", "note": "The clean boundary has 0.319 fΩ m² in r²SCAN. In r²SCAN and PBEsol and LAK this cell or the clean one lacks the second, refined self-consistent run, so their difference is less sure. In the transmission's longer slab r²SCAN leaves a force of 0.14 eV/Å on a relaxed atom.", "r²SCAN": 0.139, "PBEsol": 0.138, "LAK": 0.142}, {"member": "Ag at the (11-21)[1-100] symmetric tilt boundary of Ru (hcp), 2.39 per nm²", "note": "The clean boundary has 0.396 fΩ m² in r²SCAN. In r²SCAN and PBEsol and LAK this cell or the clean one lacks the second, refined self-consistent run, so their difference is less sure.", "r²SCAN": 0.114, "PBEsol": 0.112, "LAK": 0.117}, {"member": "Ag at the (11-22)[1-100] symmetric tilt boundary of Ru (hcp), 4.23 per nm²", "note": "The clean boundary has 0.392 fΩ m² in r²SCAN. In r²SCAN and PBEsol and LAK this cell or the clean one lacks the second, refined self-consistent run, so their difference is less sure.", "r²SCAN": 0.217, "PBEsol": 0.217, "LAK": 0.219}, {"member": "Ag at the (11-23)[1-100] symmetric tilt boundary of Ru (hcp), 3.63 per nm²", "note": "The clean boundary has 0.649 fΩ m² in r²SCAN. In r²SCAN and PBEsol and LAK this cell or the clean one lacks the second, refined self-consistent run, so their difference is less sure. In the transmission's longer slab r²SCAN leaves a force of 0.12 eV/Å on a relaxed atom.", "r²SCAN": 0.028, "PBEsol": 0.028, "LAK": 0.031}, {"member": "Ag at the (11-24)[1-100] symmetric tilt boundary of Ru (hcp), 3.1 per nm²", "note": "The clean boundary has 0.743 fΩ m² in r²SCAN. In r²SCAN and PBEsol and LAK this cell or the clean one lacks the second, refined self-consistent run, so their difference is less sure. In the transmission's longer slab r²SCAN leaves a force of 0.17 eV/Å on a relaxed atom.", "r²SCAN": -0.061, "PBEsol": -0.06, "LAK": -0.056}, {"member": "Ag at the (20-21)[1-210] symmetric tilt boundary of Ru (hcp), 4.18 per nm²", "note": "The clean boundary has 0.466 fΩ m² in r²SCAN. In r²SCAN and PBEsol and LAK this cell or the clean one lacks the second, refined self-consistent run, so their difference is less sure. In the transmission's longer slab r²SCAN leaves a force of 0.17 eV/Å on a relaxed atom.", "r²SCAN": 0.239, "PBEsol": 0.236, "LAK": 0.244}, {"member": "Ag at the (21-31) twin boundary of Ru (hcp), 3.21 per nm²", "note": "The clean boundary has 0.767 fΩ m² in r²SCAN. In r²SCAN and PBEsol and LAK this cell or the clean one lacks the second, refined self-consistent run, so their difference is less sure.", "r²SCAN": 0.078, "PBEsol": 0.071, "LAK": 0.088}, {"member": "Ag at the Σ11 (113)[1-10] symmetric tilt boundary of Ir (fcc), 2.72 per nm²", "note": "The clean boundary has 0.284 fΩ m² in r²SCAN. In r²SCAN and PBEsol and LAK and PBEsol+SOC this cell or the clean one lacks the second, refined self-consistent run, so their difference is less sure.", "r²SCAN": 0.203, "PBEsol": 0.19, "LAK": 0.221, "PBEsol+SOC": 0.171}, {"member": "Ag at the Σ11 (113)[1-10] symmetric tilt boundary of Mo (bcc), 3.04 per nm²", "note": "The clean boundary has 0.858 fΩ m² in r²SCAN. In r²SCAN and PBEsol and LAK this cell or the clean one lacks the second, refined self-consistent run, so their difference is less sure. In the transmission's longer slab r²SCAN leaves a force of 0.17 eV/Å on a relaxed atom.", "r²SCAN": 0.233, "PBEsol": 0.208, "LAK": 0.266}, {"member": "Ag at the Σ11 (113)[1-10] symmetric tilt boundary of Rh (fcc), 2.78 per nm²", "note": "The clean boundary has 0.194 fΩ m² in r²SCAN. In r²SCAN and PBEsol and LAK this cell or the clean one lacks the second, refined self-consistent run, so their difference is less sure.", "r²SCAN": 0.126, "PBEsol": 0.124, "LAK": 0.126}, {"member": "Ag at the Σ11 (332)[1-10] symmetric tilt boundary of Mo (bcc), 4.3 per nm²", "note": "The clean boundary has 0.914 fΩ m² in r²SCAN. In r²SCAN and PBEsol and LAK this cell or the clean one lacks the second, refined self-consistent run, so their difference is less sure. In the transmission's longer slab r²SCAN leaves a force of 0.13 eV/Å on a relaxed atom.", "r²SCAN": 0.283, "PBEsol": 0.255, "LAK": 0.32}, {"member": "Ag at the Σ13 (431)[-111] symmetric tilt boundary of Mo (bcc), 3.95 per nm²", "note": "The clean boundary has 0.811 fΩ m² in r²SCAN. In r²SCAN and PBEsol and LAK this cell or the clean one lacks the second, refined self-consistent run, so their difference is less sure. In the transmission's longer slab r²SCAN leaves a force of 0.11 eV/Å on a relaxed atom.", "r²SCAN": 0.115, "PBEsol": 0.12, "LAK": 0.111}, {"member": "Ag at the Σ13 (510)[001] symmetric tilt boundary of Mo (bcc), 3.95 per nm²", "note": "The clean boundary has 0.588 fΩ m² in r²SCAN. In r²SCAN and PBEsol and LAK this cell or the clean one lacks the second, refined self-consistent run, so their difference is less sure.", "r²SCAN": 0.454, "PBEsol": 0.436, "LAK": 0.476}, {"member": "Ag at the Σ17 (530)[001] symmetric tilt boundary of Mo (bcc), 3.46 per nm²", "note": "The clean boundary has 0.861 fΩ m² in r²SCAN. In r²SCAN and PBEsol and LAK this cell or the clean one lacks the second, refined self-consistent run, so their difference is less sure.", "r²SCAN": 0.065, "PBEsol": 0.069, "LAK": 0.057}, {"member": "Ag at the Σ19 (116)[1-10] symmetric tilt boundary of Mo (bcc), 3.27 per nm²", "note": "The clean boundary has 0.851 fΩ m² in r²SCAN. In r²SCAN and PBEsol and LAK this cell or the clean one lacks the second, refined self-consistent run, so their difference is less sure.", "r²SCAN": 0.084, "PBEsol": 0.106, "LAK": 0.061}, {"member": "Ag at the Σ3 (110) twist boundary of Mo (bcc), 2.37 per nm²", "note": "The clean boundary has 0.76 fΩ m² in r²SCAN. In r²SCAN and PBEsol and LAK this cell or the clean one lacks the second, refined self-consistent run, so their difference is less sure.", "r²SCAN": 0.149, "PBEsol": 0.137, "LAK": 0.159}, {"member": "Ag at the Σ3 (111)[1-10] symmetric tilt boundary of Mo (bcc), 2.91 per nm²", "note": "The clean boundary has 0.787 fΩ m² in r²SCAN. In r²SCAN and PBEsol and LAK this cell or the clean one lacks the second, refined self-consistent run, so their difference is less sure.", "r²SCAN": 0.228, "PBEsol": 0.191, "LAK": 0.279}, {"member": "Ag at the Σ3 (111)[1-10] symmetric tilt boundary of Rh (fcc), 3.2 per nm²", "note": "The clean boundary has 0.0737 fΩ m² in r²SCAN. In r²SCAN and PBEsol and LAK this cell or the clean one lacks the second, refined self-consistent run, so their difference is less sure.", "r²SCAN": 0.123, "PBEsol": 0.12, "LAK": 0.129}, {"member": "Ag at the Σ3 (111)[1-10] symmetric tilt boundary of W (bcc), 2.87 per nm²", "note": "The clean boundary has 1.47 fΩ m² in r²SCAN. The methods differ by more than twofold on what the guest adds, so its size is unsettled. In r²SCAN and PBEsol and LAK and PBEsol+SOC this cell or the clean one lacks the second, refined self-consistent run, so their difference is less sure.", "r²SCAN": 0.14, "PBEsol": 0.06, "LAK": 0.22, "PBEsol+SOC": 0.33}, {"member": "Ag at the Σ3 (112)[1-10] symmetric tilt boundary of Ir (fcc), 2.76 per nm²", "note": "The clean boundary has 0.575 fΩ m² in r²SCAN. In r²SCAN and PBEsol and LAK and PBEsol+SOC this cell or the clean one lacks the second, refined self-consistent run, so their difference is less sure.", "r²SCAN": 0.079, "PBEsol": 0.08, "LAK": 0.082, "PBEsol+SOC": 0.085}, {"member": "Ag at the Σ3 (112)[1-10] symmetric tilt boundary of Mo (bcc), 2.74 per nm²", "note": "The clean boundary has 0.66 fΩ m² in r²SCAN. In r²SCAN and PBEsol and LAK this cell or the clean one lacks the second, refined self-consistent run, so their difference is less sure. In the transmission's longer slab r²SCAN leaves a force of 0.12 eV/Å on a relaxed atom.", "r²SCAN": 0.151, "PBEsol": 0.136, "LAK": 0.173}, {"member": "Ag at the Σ3 (112)[1-10] symmetric tilt boundary of Rh (fcc), 2.83 per nm²", "note": "The clean boundary has 0.368 fΩ m² in r²SCAN. In r²SCAN and PBEsol and LAK this cell or the clean one lacks the second, refined self-consistent run, so their difference is less sure.", "r²SCAN": 0.074, "PBEsol": 0.069, "LAK": 0.082}, {"member": "Ag at the Σ3 (112)[1-10] symmetric tilt boundary of W (bcc), 2.71 per nm²", "note": "The clean boundary has 0.995 fΩ m² in r²SCAN. In r²SCAN and PBEsol and LAK and PBEsol+SOC this cell or the clean one lacks the second, refined self-consistent run, so their difference is less sure. In the transmission's longer slab r²SCAN leaves a force of 0.11 eV/Å on a relaxed atom.", "r²SCAN": 0.33, "PBEsol": 0.265, "LAK": 0.54, "PBEsol+SOC": 0.31}, {"member": "Ag at the Σ5 (001) twist boundary of Ir (fcc), 2.71 per nm²", "note": "The clean boundary has 0.604 fΩ m² in r²SCAN. In r²SCAN and PBEsol and LAK and PBEsol+SOC this cell or the clean one lacks the second, refined self-consistent run, so their difference is less sure.", "r²SCAN": 0.162, "PBEsol": 0.149, "LAK": 0.183, "PBEsol+SOC": 0.144}, {"member": "Ag at the Σ5 (001) twist boundary of Mo (bcc), 2.01 per nm²", "note": "The clean boundary has 1.12 fΩ m² in r²SCAN. In r²SCAN and PBEsol and LAK this cell or the clean one lacks the second, refined self-consistent run, so their difference is less sure. In the transmission's longer slab r²SCAN leaves a force of 0.12 eV/Å on a relaxed atom.", "r²SCAN": 0.16, "PBEsol": 0.14, "LAK": 0.17}, {"member": "Ag at the Σ5 (001) twist boundary of Rh (fcc), 2.77 per nm²", "note": "The clean boundary has 0.398 fΩ m² in r²SCAN. In r²SCAN and PBEsol and LAK this cell or the clean one lacks the second, refined self-consistent run, so their difference is less sure.", "r²SCAN": 0.092, "PBEsol": 0.087, "LAK": 0.097}, {"member": "Ag at the Σ5 (210)[001] symmetric tilt boundary of Ir (fcc), 3.03 per nm²", "note": "The clean boundary has 0.456 fΩ m² in r²SCAN. In r²SCAN and PBEsol and LAK and PBEsol+SOC this cell or the clean one lacks the second, refined self-consistent run, so their difference is less sure.", "r²SCAN": 0.141, "PBEsol": 0.129, "LAK": 0.155, "PBEsol+SOC": 0.142}, {"member": "Ag at the Σ5 (210)[001] symmetric tilt boundary of Mo (bcc), 1.13 per nm²", "note": "The clean boundary has 0.946 fΩ m² in r²SCAN. In r²SCAN and PBEsol and LAK this cell or the clean one lacks the second, refined self-consistent run, so their difference is less sure.", "r²SCAN": 0.053, "PBEsol": 0.043, "LAK": 0.071}, {"member": "Ag at the Σ5 (210)[001] symmetric tilt boundary of Rh (fcc), 3.1 per nm²", "note": "The clean boundary has 0.309 fΩ m² in r²SCAN. In r²SCAN and PBEsol and LAK this cell or the clean one lacks the second, refined self-consistent run, so their difference is less sure. In the transmission's longer slab r²SCAN leaves a force of 0.11 eV/Å on a relaxed atom.", "r²SCAN": 0.102, "PBEsol": 0.095, "LAK": 0.106}, {"member": "Ag at the Σ5 (210)[001] symmetric tilt boundary of W (bcc), 1.11 per nm²", "note": "The clean boundary has 1.41 fΩ m² in r²SCAN. In r²SCAN and PBEsol and LAK and PBEsol+SOC this cell or the clean one lacks the second, refined self-consistent run, so their difference is less sure. In the transmission's longer slab r²SCAN leaves a force of 0.14 eV/Å on a relaxed atom.", "r²SCAN": 0.13, "PBEsol": 0.09, "LAK": 0.17, "PBEsol+SOC": 0.1}, {"member": "Ag at the Σ5 (310)[001] symmetric tilt boundary of Ir (fcc), 4.28 per nm²", "note": "The clean boundary has 0.789 fΩ m² in r²SCAN. From its start at the searched site the grains slid by 0.6 Å, and neighbours' distances changed by up to 0.4 Å. So the boundary has changed its form, and the added resistance includes that. In r²SCAN and PBEsol and LAK and PBEsol+SOC this cell or the clean one lacks the second, refined self-consistent run, so their difference is less sure. In the transmission's longer slab r²SCAN leaves a force of 0.10 eV/Å on a relaxed atom.", "r²SCAN": 0.024, "PBEsol": 0.018, "LAK": 0.024, "PBEsol+SOC": -0.006}, {"member": "Ag at the Σ5 (310)[001] symmetric tilt boundary of Mo (bcc), 3.19 per nm²", "note": "The clean boundary has 0.668 fΩ m² in r²SCAN. In r²SCAN and PBEsol and LAK this cell or the clean one lacks the second, refined self-consistent run, so their difference is less sure.", "r²SCAN": 0.437, "PBEsol": 0.406, "LAK": 0.478}, {"member": "Ag at the Σ5 (310)[001] symmetric tilt boundary of Rh (fcc), 4.38 per nm²", "note": "The clean boundary has 0.525 fΩ m² in r²SCAN. From its start at the searched site the grains slid by 0.6 Å, and neighbours' distances changed by up to 0.4 Å. So the boundary has changed its form, and the added resistance includes that. In r²SCAN and PBEsol and LAK this cell or the clean one lacks the second, refined self-consistent run, so their difference is less sure. In the transmission's longer slab r²SCAN leaves a force of 0.12 eV/Å on a relaxed atom.", "r²SCAN": 0.067, "PBEsol": 0.064, "LAK": 0.071}, {"member": "Ag at the Σ5 (310)[001] symmetric tilt boundary of W (bcc), 3.15 per nm²", "note": "The clean boundary has 1.13 fΩ m² in r²SCAN. In r²SCAN and PBEsol and LAK and PBEsol+SOC this cell or the clean one lacks the second, refined self-consistent run, so their difference is less sure.", "r²SCAN": 0.48, "PBEsol": 0.44, "LAK": 0.7, "PBEsol+SOC": 0.47}, {"member": "Ag at the Σ7 (0001) twist boundary of Ru (hcp), 2.26 per nm²", "note": "The clean boundary has 0.627 fΩ m² in r²SCAN. From its start at the searched site the grains slid by 0.6 Å, and neighbours' distances changed by up to 0.6 Å. So the boundary has changed its form, and the added resistance includes that. In r²SCAN and PBEsol and LAK this cell or the clean one lacks the second, refined self-consistent run, so their difference is less sure.", "r²SCAN": 0.05, "PBEsol": 0.052, "LAK": 0.049}, {"member": "Ag at the Σ7 (21-30)[0001] symmetric tilt boundary of Ru (hcp), 3.28 per nm²", "note": "The clean boundary has 0.576 fΩ m² in r²SCAN. In r²SCAN and PBEsol and LAK this cell or the clean one lacks the second, refined self-consistent run, so their difference is less sure.", "r²SCAN": 0.232, "PBEsol": 0.227, "LAK": 0.235}, {"member": "Ag at the Σ7 (321)[-111] symmetric tilt boundary of Ir (fcc), 3.62 per nm²", "note": "The clean boundary has 0.755 fΩ m² in r²SCAN. From its start at the searched site the grains slid by 1.2 Å, and neighbours' distances changed by up to 0.9 Å. So the boundary has changed its form, and the added resistance includes that. The methods differ by more than twofold on what the guest adds, so its size is unsettled. In r²SCAN and PBEsol and LAK and PBEsol+SOC this cell or the clean one lacks the second, refined self-consistent run, so their difference is less sure.", "r²SCAN": -0.084, "PBEsol": -0.062, "LAK": -0.119, "PBEsol+SOC": -0.036}, {"member": "Ag at the Σ7 (321)[-111] symmetric tilt boundary of Mo (bcc), 2.69 per nm²", "note": "The clean boundary has 0.767 fΩ m² in r²SCAN. From its start at the searched site the grains slid by 0.4 Å, and neighbours' distances changed by up to 0.3 Å. So the boundary has changed its form, and the added resistance includes that. In r²SCAN and PBEsol and LAK this cell or the clean one lacks the second, refined self-consistent run, so their difference is less sure. In the transmission's longer slab r²SCAN leaves a force of 0.12 eV/Å on a relaxed atom.", "r²SCAN": 0.122, "PBEsol": 0.106, "LAK": 0.14}, {"member": "Ag at the Σ7 (321)[-111] symmetric tilt boundary of Rh (fcc), 3.7 per nm²", "note": "The clean boundary has 0.503 fΩ m² in r²SCAN. From its start at the searched site the grains slid by 1.1 Å, and neighbours' distances changed by up to 0.9 Å. So the boundary has changed its form, and the added resistance includes that. In r²SCAN and PBEsol and LAK this cell or the clean one lacks the second, refined self-consistent run, so their difference is less sure.", "r²SCAN": -0.01, "PBEsol": -0.004, "LAK": -0.012}, {"member": "Ag at the Σ9 (114)[1-10] symmetric tilt boundary of Mo (bcc), 2.37 per nm²", "note": "The clean boundary has 0.891 fΩ m² in r²SCAN. In r²SCAN and PBEsol and LAK this cell or the clean one lacks the second, refined self-consistent run, so their difference is less sure.", "r²SCAN": 0.046, "PBEsol": 0.046, "LAK": 0.042}, {"member": "Ag at the Σ9 (114)[1-10] symmetric tilt boundary of Rh (fcc), 3.26 per nm²", "note": "The clean boundary has 0.41 fΩ m² in r²SCAN. In r²SCAN and PBEsol and LAK this cell or the clean one lacks the second, refined self-consistent run, so their difference is less sure.", "r²SCAN": 0.161, "PBEsol": 0.159, "LAK": 0.158}, {"member": "Ag at the Σ9 (221)[1-10] symmetric tilt boundary of Mo (bcc), 3.36 per nm²", "note": "The clean boundary has 0.894 fΩ m² in r²SCAN. In r²SCAN and PBEsol and LAK this cell or the clean one lacks the second, refined self-consistent run, so their difference is less sure. In the transmission's longer slab r²SCAN leaves a force of 0.12 eV/Å on a relaxed atom.", "r²SCAN": 0.024, "PBEsol": 0.031, "LAK": 0.026}, {"member": "Ag at the Σ9 (221)[1-10] symmetric tilt boundary of Rh (fcc), 2.31 per nm²", "note": "The clean boundary has 0.404 fΩ m² in r²SCAN. In r²SCAN and PBEsol and LAK this cell or the clean one lacks the second, refined self-consistent run, so their difference is less sure.", "r²SCAN": 0.051, "PBEsol": 0.048, "LAK": 0.057}, {"member": "Ag in place of Al at the (101)[010] symmetric tilt boundary of CuAl2 (θ phase), 4.34 per nm²", "note": "The clean boundary has 0.669 fΩ m² in r²SCAN. In r²SCAN and PBEsol and LAK this cell or the clean one lacks the second, refined self-consistent run, so their difference is less sure.", "r²SCAN": 0.009, "PBEsol": -0.005, "LAK": 0.031}, {"member": "Ag in place of Al at the (112)[1-10] symmetric tilt boundary of CuAl2 (θ phase), 1.21 per nm²", "note": "The clean boundary has 0.588 fΩ m² in r²SCAN. Its disturbed atoms lie in separate layers, or spread over more than 9 Å, so it may include a fault beside the named boundary, and its values are those of the whole. Few or none of the search's random starts led straight to this form, so a lower one may well exist. In r²SCAN and PBEsol and LAK this cell or the clean one lacks the second, refined self-consistent run, so their difference is less sure.", "r²SCAN": 0.022, "PBEsol": 0.015, "LAK": 0.024}, {"member": "Ag in place of Al at the (211) twin boundary of CuAl2 (θ phase), 2.71 per nm²", "note": "The clean boundary has 0.914 fΩ m² in r²SCAN. Its disturbed atoms lie in separate layers, or spread over more than 9 Å, so it may include a fault beside the named boundary, and its values are those of the whole. In r²SCAN and PBEsol and LAK this cell or the clean one lacks the second, refined self-consistent run, so their difference is less sure.", "r²SCAN": 0.277, "PBEsol": 0.283, "LAK": 0.272}, {"member": "Ag in place of Al at the Σ3 (111)[1-10] symmetric tilt boundary of NiAl (CsCl type), 3.52 per nm²", "note": "The clean boundary has 0.7 fΩ m² in r²SCAN. In r²SCAN and PBEsol and LAK this cell or the clean one lacks the second, refined self-consistent run, so their difference is less sure.", "r²SCAN": 0.136, "PBEsol": 0.126, "LAK": 0.159}, {"member": "Ag in place of Al at the Σ3 (111)[1-10] symmetric tilt boundary of RuAl (CsCl type), 3.24 per nm²", "note": "The clean boundary has 1.5 fΩ m² in r²SCAN. In r²SCAN and PBEsol and LAK this cell or the clean one lacks the second, refined self-consistent run, so their difference is less sure.", "r²SCAN": -0.41, "PBEsol": -0.42, "LAK": -0.41}, {"member": "Ag in place of Al at the Σ3 (112)[1-10] symmetric tilt boundary of NiAl (CsCl type), 2.49 per nm²", "note": "The clean boundary has 0.291 fΩ m² in r²SCAN. In r²SCAN and PBEsol and LAK this cell or the clean one lacks the second, refined self-consistent run, so their difference is less sure.", "r²SCAN": 0.043, "PBEsol": 0.043, "LAK": 0.045}, {"member": "Ag in place of Al at the Σ3 (112)[1-10] symmetric tilt boundary of RuAl (CsCl type), 2.29 per nm²", "note": "The clean boundary has 0.655 fΩ m² in r²SCAN. The dilute search set a lower form aside, since the host changed in it or the guest left. In r²SCAN and PBEsol and LAK this cell or the clean one lacks the second, refined self-consistent run, so their difference is less sure.", "r²SCAN": 0.209, "PBEsol": 0.195, "LAK": 0.233}, {"member": "Ag in place of Al at the Σ5 (210)[001] symmetric tilt boundary of Al3Sc (L12), 2.68 per nm²", "note": "The clean boundary has 1.54 fΩ m² in r²SCAN. In r²SCAN and PBEsol and LAK this cell or the clean one lacks the second, refined self-consistent run, so their difference is less sure.", "r²SCAN": 0.77, "PBEsol": 0.76, "LAK": 0.79}, {"member": "Ag in place of Al at the Σ5 (310)[001] symmetric tilt boundary of Al3Sc (L12), 1.89 per nm²", "note": "The clean boundary has 1.79 fΩ m² in r²SCAN. In r²SCAN and PBEsol and LAK this cell or the clean one lacks the second, refined self-consistent run, so their difference is less sure.", "r²SCAN": 0.17, "PBEsol": 0.16, "LAK": 0.18}, {"member": "Ag in place of Al at the Σ5 (310)[001] symmetric tilt boundary of CuAl2 (θ phase), 2.2 per nm²", "note": "The clean boundary has 0.502 fΩ m² in r²SCAN. Its disturbed atoms lie in separate layers, or spread over more than 9 Å, so it may include a fault beside the named boundary, and its values are those of the whole. In r²SCAN and PBEsol and LAK this cell or the clean one lacks the second, refined self-consistent run, so their difference is less sure.", "r²SCAN": 0.117, "PBEsol": 0.121, "LAK": 0.124}, {"member": "Ag in place of Al at the Σ5 (310)[001] symmetric tilt boundary of NiAl (CsCl type), 3.86 per nm²", "note": "The clean boundary has 0.575 fΩ m² in r²SCAN. From its start at the searched site the grains slid by 0.4 Å, and neighbours' distances changed by up to 0.3 Å. So the boundary has changed its form, and the added resistance includes that. In r²SCAN and PBEsol and LAK this cell or the clean one lacks the second, refined self-consistent run, so their difference is less sure.", "r²SCAN": 0.113, "PBEsol": 0.113, "LAK": 0.12}, {"member": "Ag in place of Al at the Σ5 (310)[001] symmetric tilt boundary of RuAl (CsCl type), 3.55 per nm²", "note": "The clean boundary has 2.39 fΩ m² in r²SCAN. The methods differ by more than twofold on what the guest adds, so its size is unsettled. In r²SCAN and PBEsol and LAK this cell or the clean one lacks the second, refined self-consistent run, so their difference is less sure. In the transmission's longer slab r²SCAN leaves a force of 0.12 eV/Å on a relaxed atom.", "r²SCAN": 0.19, "PBEsol": 0.13, "LAK": 0.3}, {"member": "Ag in place of Co at the Σ11 (113)[1-10] symmetric tilt boundary of CoSi2 (fluorite), 2.13 per nm²", "note": "The clean boundary has 1.99 fΩ m² in r²SCAN. In r²SCAN and PBEsol and LAK this cell or the clean one lacks the second, refined self-consistent run, so their difference is less sure.", "r²SCAN": 0.48, "PBEsol": 0.47, "LAK": 0.5}, {"member": "Ag in place of Cu at the (101)[010] symmetric tilt boundary of CuAl2 (θ phase), 4.34 per nm²", "note": "The clean boundary has 0.669 fΩ m² in r²SCAN. From its start at the searched site the grains slid by 0.1 Å, and neighbours' distances changed by up to 0.8 Å. So the boundary has changed its form, and the added resistance includes that. In r²SCAN and PBEsol and LAK this cell or the clean one lacks the second, refined self-consistent run, so their difference is less sure.", "r²SCAN": 0.162, "PBEsol": 0.138, "LAK": 0.183}, {"member": "Ag in place of Cu at the (112)[1-10] symmetric tilt boundary of CuAl2 (θ phase), 1.21 per nm²", "note": "The clean boundary has 0.588 fΩ m² in r²SCAN. Its disturbed atoms lie in separate layers, or spread over more than 9 Å, so it may include a fault beside the named boundary, and its values are those of the whole. Few or none of the search's random starts led straight to this form, so a lower one may well exist. In r²SCAN and PBEsol and LAK this cell or the clean one lacks the second, refined self-consistent run, so their difference is less sure.", "r²SCAN": 0.008, "PBEsol": 0.007, "LAK": 0.007}, {"member": "Ag in place of Cu at the (211) twin boundary of CuAl2 (θ phase), 2.71 per nm²", "note": "The clean boundary has 0.914 fΩ m² in r²SCAN. Its disturbed atoms lie in separate layers, or spread over more than 9 Å, so it may include a fault beside the named boundary, and its values are those of the whole. In r²SCAN and PBEsol and LAK this cell or the clean one lacks the second, refined self-consistent run, so their difference is less sure.", "r²SCAN": 0.018, "PBEsol": 0.029, "LAK": 0.015}, {"member": "Ag in place of Cu at the Σ5 (310)[001] symmetric tilt boundary of CuAl2 (θ phase), 2.2 per nm²", "note": "The clean boundary has 0.502 fΩ m² in r²SCAN. Its disturbed atoms lie in separate layers, or spread over more than 9 Å, so it may include a fault beside the named boundary, and its values are those of the whole. In r²SCAN and PBEsol and LAK this cell or the clean one lacks the second, refined self-consistent run, so their difference is less sure.", "r²SCAN": 0.003, "PBEsol": 0.007, "LAK": 0.003}, {"member": "Ag in place of Mo at the (112)[1-10] symmetric tilt boundary of MoSi2 (C11b), 2.44 per nm²", "note": "The clean boundary has 14.8 fΩ m² in r²SCAN. The methods differ by more than twofold on what the guest adds, so its size is unsettled. In r²SCAN and PBEsol and LAK this cell or the clean one lacks the second, refined self-consistent run, so their difference is less sure. That matters more in this crystal. In the transmission's longer slab r²SCAN leaves a force of 0.10 eV/Å on a relaxed atom. In r²SCAN, PBEsol and LAK: a crystal has few channels. ", "r²SCAN": -3.0, "PBEsol": -3.5, "LAK": -2.1}, {"member": "Ag in place of Ni at the (110) twin boundary of NiSi (MnP type), 2.94 per nm²", "note": "The clean boundary has 1.17 fΩ m² in r²SCAN. In r²SCAN and PBEsol and LAK this cell or the clean one lacks the second, refined self-consistent run, so their difference is less sure.", "r²SCAN": 0.02, "PBEsol": 0.02, "LAK": 0.03}, {"member": "Ag in place of Ni at the Σ3 (111)[1-10] symmetric tilt boundary of NiAl (CsCl type), 3.52 per nm²", "note": "The clean boundary has 0.7 fΩ m² in r²SCAN. In r²SCAN and PBEsol and LAK this cell or the clean one lacks the second, refined self-consistent run, so their difference is less sure.", "r²SCAN": 0.144, "PBEsol": 0.127, "LAK": 0.162}, {"member": "Ag in place of Ni at the Σ3 (112)[1-10] symmetric tilt boundary of NiAl (CsCl type), 2.49 per nm²", "note": "The clean boundary has 0.291 fΩ m² in r²SCAN. In r²SCAN and PBEsol and LAK this cell or the clean one lacks the second, refined self-consistent run, so their difference is less sure.", "r²SCAN": 0.01, "PBEsol": 0.009, "LAK": 0.01}, {"member": "Ag in place of Ni at the Σ5 (310)[001] symmetric tilt boundary of NiAl (CsCl type), 3.86 per nm²", "note": "The clean boundary has 0.575 fΩ m² in r²SCAN. In r²SCAN and PBEsol and LAK this cell or the clean one lacks the second, refined self-consistent run, so their difference is less sure.", "r²SCAN": 0.137, "PBEsol": 0.125, "LAK": 0.151}, {"member": "Ag in place of Ru at the Σ3 (111)[1-10] symmetric tilt boundary of RuAl (CsCl type), 3.24 per nm²", "note": "The clean boundary has 1.5 fΩ m² in r²SCAN. In r²SCAN the guest hardly binds to this boundary, if at all, so it wouldn't gather there. Its site lies 2.8 Å from the plane, inside a grain. In r²SCAN and PBEsol and LAK this cell or the clean one lacks the second, refined self-consistent run, so their difference is less sure.", "r²SCAN": 0.17, "PBEsol": 0.12, "LAK": 0.22}, {"member": "Ag in place of Ru at the Σ3 (112)[1-10] symmetric tilt boundary of RuAl (CsCl type), 2.29 per nm²", "note": "The clean boundary has 0.655 fΩ m² in r²SCAN. In r²SCAN the guest hardly binds to this boundary, if at all, so it wouldn't gather there. Its site lies 0.0 Å from the plane. In r²SCAN and PBEsol and LAK this cell or the clean one lacks the second, refined self-consistent run, so their difference is less sure.", "r²SCAN": 0.148, "PBEsol": 0.143, "LAK": 0.156}, {"member": "Ag in place of Ru at the Σ5 (310)[001] symmetric tilt boundary of RuAl (CsCl type), 3.55 per nm²", "note": "The clean boundary has 2.39 fΩ m² in r²SCAN. In r²SCAN the guest hardly binds to this boundary, if at all, so it wouldn't gather there. Its site lies 0.4 Å from the plane. In r²SCAN and PBEsol and LAK this cell or the clean one lacks the second, refined self-consistent run, so their difference is less sure. In the transmission's longer slab r²SCAN leaves a force of 0.11 eV/Å on a relaxed atom.", "r²SCAN": -0.2, "PBEsol": -0.19, "LAK": -0.18}, {"member": "Ag in place of Sc at the Σ5 (210)[001] symmetric tilt boundary of Al3Sc (L12), 2.68 per nm²", "note": "The clean boundary has 1.54 fΩ m² in r²SCAN. In r²SCAN and PBEsol and LAK this cell or the clean one lacks the second, refined self-consistent run, so their difference is less sure.", "r²SCAN": 0.8, "PBEsol": 0.86, "LAK": 0.78}, {"member": "Ag in place of Si at the (011) twin boundary of NiSi (MnP type), 3.01 per nm²", "note": "The clean boundary has 1.84 fΩ m² in r²SCAN. In r²SCAN the guest hardly binds to this boundary, if at all, so it wouldn't gather there. Its site lies 1.1 Å from the plane. In r²SCAN and PBEsol and LAK this cell or the clean one lacks the second, refined self-consistent run, so their difference is less sure.", "r²SCAN": 0.74, "PBEsol": 0.7, "LAK": 0.77}, {"member": "Ag in place of Si at the (011) twin boundary of TiSi2 (C54), 3.53 per nm²", "note": "The clean boundary has 0.827 fΩ m² in r²SCAN. In r²SCAN and PBEsol and LAK this cell or the clean one lacks the second, refined self-consistent run, so their difference is less sure.", "r²SCAN": 1.04, "PBEsol": 1.04, "LAK": 1.05}, {"member": "Ag in place of Si at the (110) twin boundary of NiSi (MnP type), 2.94 per nm²", "note": "The clean boundary has 1.17 fΩ m² in r²SCAN. In r²SCAN and PBEsol and LAK this cell or the clean one lacks the second, refined self-consistent run, so their difference is less sure.", "r²SCAN": 0.66, "PBEsol": 0.61, "LAK": 0.73}, {"member": "Ag in place of Si at the (112)[1-10] symmetric tilt boundary of MoSi2 (C11b), 1.22 per nm²", "note": "The clean boundary has 14.8 fΩ m² in r²SCAN. In r²SCAN and PBEsol and LAK this cell or the clean one lacks the second, refined self-consistent run, so their difference is less sure. That matters more in this crystal. In the transmission's longer slab r²SCAN leaves a force of 0.11 eV/Å on a relaxed atom. In r²SCAN, PBEsol and LAK: a crystal has few channels. ", "r²SCAN": 1.1, "PBEsol": 0.9, "LAK": 1.9}, {"member": "Ag in place of Si at the Σ11 (113)[1-10] symmetric tilt boundary of CoSi2 (fluorite), 2.13 per nm²", "note": "The clean boundary has 1.99 fΩ m² in r²SCAN. In r²SCAN and PBEsol and LAK this cell or the clean one lacks the second, refined self-consistent run, so their difference is less sure.", "r²SCAN": -0.15, "PBEsol": -0.11, "LAK": -0.15}, {"member": "Ag in place of Ti at the (011) twin boundary of TiSi2 (C54), 3.53 per nm²", "note": "The clean boundary has 0.827 fΩ m² in r²SCAN. In r²SCAN and PBEsol and LAK this cell or the clean one lacks the second, refined self-consistent run, so their difference is less sure.", "r²SCAN": 3.0, "PBEsol": 2.96, "LAK": 2.9}, {"member": "Ag in place of Ti at the (113) twin boundary of TiSi2 (C54), 2.79 per nm²", "note": "The clean boundary has 1.67 fΩ m² in r²SCAN. In r²SCAN and PBEsol and LAK this cell or the clean one lacks the second, refined self-consistent run, so their difference is less sure.", "r²SCAN": 0.29, "PBEsol": 0.32, "LAK": 0.28}], "agreement": {"margin": 0.004, "all methods": {"on_each_member's_sign": {"agree": 92, "disagree": 2, "too_close_to_tell": 2}, "on_each_pair's_order": {"agree": 4183, "disagree": 156, "too_close_to_tell": 221}}, "PBEsol against r²SCAN": {"on_each_member's_sign": {"agree": 93, "disagree": 1, "too_close_to_tell": 2}, "on_each_pair's_order": {"agree": 4295, "disagree": 62, "too_close_to_tell": 203}, "mean_difference": -0.0146, "mean_absolute_difference_as_percent_of_the_mean_size": 8.6, "mean_absolute_difference_in_changes_between_members_as_percent_of_their_mean_size": 9.9}, "LAK against r²SCAN": {"on_each_member's_sign": {"agree": 95, "disagree": 0, "too_close_to_tell": 1}, "on_each_pair's_order": {"agree": 4313, "disagree": 57, "too_close_to_tell": 190}, "mean_difference": 0.0308, "mean_absolute_difference_as_percent_of_the_mean_size": 15.6, "mean_absolute_difference_in_changes_between_members_as_percent_of_their_mean_size": 18.8}, "PBEsol+SOC against r²SCAN": {"on_each_member's_sign": {"agree": 9, "disagree": 1}, "on_each_pair's_order": {"agree": 40, "disagree": 3, "too_close_to_tell": 2}, "mean_difference": 0.0105, "mean_absolute_difference_as_percent_of_the_mean_size": 21.7, "mean_absolute_difference_in_changes_between_members_as_percent_of_their_mean_size": 35.2}}}, {"quantity": "the added resistance, in % of the clean boundary's", "methods_and_checks": [{"for": ["Ag at the Σ11 (113)[1-10] symmetric tilt boundary of Cu (fcc), 3.14 per nm²", "Ag at the Σ11 (332)[1-10] symmetric tilt boundary of Cu (fcc), 3.34 per nm²", "Ag at the Σ13 (320)[001] symmetric tilt boundary of Cu (fcc), 4.34 per nm²", "Ag at the Σ13 (431)[-111] symmetric tilt boundary of Cu (fcc), 3.07 per nm²", "Ag at the Σ13 (510)[001] symmetric tilt boundary of Cu (fcc), 3.07 per nm²", "Ag at the Σ17 (410)[001] symmetric tilt boundary of Cu (fcc), 3.79 per nm²", "Ag at the Σ19 (331)[1-10] symmetric tilt boundary of Cu (fcc), 3.59 per nm²", "Ag at the Σ27 (115)[1-10] symmetric tilt boundary of Cu (fcc), 3.01 per nm²", "Ag at the Σ3 (111)[1-10] symmetric tilt boundary of Cu (fcc), 3.01 per nm²", "Ag at the Σ3 (112)[1-10] symmetric tilt boundary of Cu (fcc), 3.19 per nm²", "Ag at the Σ5 (001) twist boundary of Cu (fcc), 3.13 per nm²", "Ag at the Σ5 (210)[001] symmetric tilt boundary of Cu (fcc), 3.5 per nm²", "Ag at the Σ5 (310)[001] symmetric tilt boundary of Cu (fcc), 2.47 per nm²", "Ag at the Σ7 (111) twist boundary of Cu (fcc), 2.58 per nm²", "Ag at the Σ7 (321)[-111] symmetric tilt boundary of Cu (fcc), 4.18 per nm²", "Ag at the Σ9 (111)/(-1-15)[1-10] asymmetric tilt boundary of Cu (fcc), 3.01 per nm²", "Ag at the Σ9 (114)[1-10] symmetric tilt boundary of Cu (fcc), 3.69 per nm²", "Ag at the Σ9 (221)[1-10] symmetric tilt boundary of Cu (fcc), 2.61 per nm²", "Ag at the (10-11)[1-210] symmetric tilt boundary of Ru (hcp), 2.53 per nm²", "Ag at the (10-12)[1-210] symmetric tilt boundary of Ru (hcp), 2.92 per nm²", "Ag at the (10-13)[1-210] symmetric tilt boundary of Ru (hcp), 2.25 per nm²", "Ag at the (11-21)[1-100] symmetric tilt boundary of Ru (hcp), 2.39 per nm²", "Ag at the (11-22)[1-100] symmetric tilt boundary of Ru (hcp), 4.23 per nm²", "Ag at the (11-23)[1-100] symmetric tilt boundary of Ru (hcp), 3.63 per nm²", "Ag at the (11-24)[1-100] symmetric tilt boundary of Ru (hcp), 3.1 per nm²", "Ag at the (20-21)[1-210] symmetric tilt boundary of Ru (hcp), 4.18 per nm²", "Ag at the (21-31) twin boundary of Ru (hcp), 3.21 per nm²", "Ag at the Σ11 (113)[1-10] symmetric tilt boundary of Mo (bcc), 3.04 per nm²", "Ag at the Σ11 (113)[1-10] symmetric tilt boundary of Rh (fcc), 2.78 per nm²", "Ag at the Σ11 (332)[1-10] symmetric tilt boundary of Mo (bcc), 4.3 per nm²", "Ag at the Σ13 (431)[-111] symmetric tilt boundary of Mo (bcc), 3.95 per nm²", "Ag at the Σ13 (510)[001] symmetric tilt boundary of Mo (bcc), 3.95 per nm²", "Ag at the Σ17 (530)[001] symmetric tilt boundary of Mo (bcc), 3.46 per nm²", "Ag at the Σ19 (116)[1-10] symmetric tilt boundary of Mo (bcc), 3.27 per nm²", "Ag at the Σ3 (110) twist boundary of Mo (bcc), 2.37 per nm²", "Ag at the Σ3 (111)[1-10] symmetric tilt boundary of Mo (bcc), 2.91 per nm²", "Ag at the Σ3 (111)[1-10] symmetric tilt boundary of Rh (fcc), 3.2 per nm²", "Ag at the Σ3 (112)[1-10] symmetric tilt boundary of Mo (bcc), 2.74 per nm²", "Ag at the Σ3 (112)[1-10] symmetric tilt boundary of Rh (fcc), 2.83 per nm²", "Ag at the Σ5 (001) twist boundary of Mo (bcc), 2.01 per nm²", "Ag at the Σ5 (001) twist boundary of Rh (fcc), 2.77 per nm²", "Ag at the Σ5 (210)[001] symmetric tilt boundary of Mo (bcc), 1.13 per nm²", "Ag at the Σ5 (210)[001] symmetric tilt boundary of Rh (fcc), 3.1 per nm²", "Ag at the Σ5 (310)[001] symmetric tilt boundary of Mo (bcc), 3.19 per nm²", "Ag at the Σ5 (310)[001] symmetric tilt boundary of Rh (fcc), 4.38 per nm²", "Ag at the Σ7 (0001) twist boundary of Ru (hcp), 2.26 per nm²", "Ag at the Σ7 (21-30)[0001] symmetric tilt boundary of Ru (hcp), 3.28 per nm²", "Ag at the Σ7 (321)[-111] symmetric tilt boundary of Mo (bcc), 2.69 per nm²", "Ag at the Σ7 (321)[-111] symmetric tilt boundary of Rh (fcc), 3.7 per nm²", "Ag at the Σ9 (114)[1-10] symmetric tilt boundary of Mo (bcc), 2.37 per nm²", "Ag at the Σ9 (114)[1-10] symmetric tilt boundary of Rh (fcc), 3.26 per nm²", "Ag at the Σ9 (221)[1-10] symmetric tilt boundary of Mo (bcc), 3.36 per nm²", "Ag at the Σ9 (221)[1-10] symmetric tilt boundary of Rh (fcc), 2.31 per nm²", "Ag in place of Al at the (101)[010] symmetric tilt boundary of CuAl2 (θ phase), 4.34 per nm²", "Ag in place of Al at the (112)[1-10] symmetric tilt boundary of CuAl2 (θ phase), 1.21 per nm²", "Ag in place of Al at the (211) twin boundary of CuAl2 (θ phase), 2.71 per nm²", "Ag in place of Al at the Σ3 (111)[1-10] symmetric tilt boundary of NiAl (CsCl type), 3.52 per nm²", "Ag in place of Al at the Σ3 (111)[1-10] symmetric tilt boundary of RuAl (CsCl type), 3.24 per nm²", "Ag in place of Al at the Σ3 (112)[1-10] symmetric tilt boundary of NiAl (CsCl type), 2.49 per nm²", "Ag in place of Al at the Σ3 (112)[1-10] symmetric tilt boundary of RuAl (CsCl type), 2.29 per nm²", "Ag in place of Al at the Σ5 (210)[001] symmetric tilt boundary of Al3Sc (L12), 2.68 per nm²", "Ag in place of Al at the Σ5 (310)[001] symmetric tilt boundary of Al3Sc (L12), 1.89 per nm²", "Ag in place of Al at the Σ5 (310)[001] symmetric tilt boundary of CuAl2 (θ phase), 2.2 per nm²", "Ag in place of Al at the Σ5 (310)[001] symmetric tilt boundary of NiAl (CsCl type), 3.86 per nm²", "Ag in place of Al at the Σ5 (310)[001] symmetric tilt boundary of RuAl (CsCl type), 3.55 per nm²", "Ag in place of Co at the Σ11 (113)[1-10] symmetric tilt boundary of CoSi2 (fluorite), 2.13 per nm²", "Ag in place of Cu at the (101)[010] symmetric tilt boundary of CuAl2 (θ phase), 4.34 per nm²", "Ag in place of Cu at the (112)[1-10] symmetric tilt boundary of CuAl2 (θ phase), 1.21 per nm²", "Ag in place of Cu at the (211) twin boundary of CuAl2 (θ phase), 2.71 per nm²", "Ag in place of Cu at the Σ5 (310)[001] symmetric tilt boundary of CuAl2 (θ phase), 2.2 per nm²", "Ag in place of Mo at the (112)[1-10] symmetric tilt boundary of MoSi2 (C11b), 2.44 per nm²", "Ag in place of Ni at the (110) twin boundary of NiSi (MnP type), 2.94 per nm²", "Ag in place of Ni at the Σ3 (111)[1-10] symmetric tilt boundary of NiAl (CsCl type), 3.52 per nm²", "Ag in place of Ni at the Σ3 (112)[1-10] symmetric tilt boundary of NiAl (CsCl type), 2.49 per nm²", "Ag in place of Ni at the Σ5 (310)[001] symmetric tilt boundary of NiAl (CsCl type), 3.86 per nm²", "Ag in place of Ru at the Σ3 (111)[1-10] symmetric tilt boundary of RuAl (CsCl type), 3.24 per nm²", "Ag in place of Ru at the Σ3 (112)[1-10] symmetric tilt boundary of RuAl (CsCl type), 2.29 per nm²", "Ag in place of Ru at the Σ5 (310)[001] symmetric tilt boundary of RuAl (CsCl type), 3.55 per nm²", "Ag in place of Sc at the Σ5 (210)[001] symmetric tilt boundary of Al3Sc (L12), 2.68 per nm²", "Ag in place of Si at the (011) twin boundary of NiSi (MnP type), 3.01 per nm²", "Ag in place of Si at the (011) twin boundary of TiSi2 (C54), 3.53 per nm²", "Ag in place of Si at the (110) twin boundary of NiSi (MnP type), 2.94 per nm²", "Ag in place of Si at the (112)[1-10] symmetric tilt boundary of MoSi2 (C11b), 1.22 per nm²", "Ag in place of Si at the Σ11 (113)[1-10] symmetric tilt boundary of CoSi2 (fluorite), 2.13 per nm²", "Ag in place of Ti at the (011) twin boundary of TiSi2 (C54), 3.53 per nm²", "Ag in place of Ti at the (113) twin boundary of TiSi2 (C54), 2.79 per nm²"], "about": "Landauer transmission from plane-wave DFT, in r²SCAN, PBEsol and LAK (the meta-GGA of Lebeda, Aschebrock and Kümmel), across one flat, ordered boundary that r²SCAN relaxed from potentials' proposals. The resistance leaves out the perfect crystals' ballistic one. We found no usable measurement of what a known amount of an impurity adds to a boundary's resistance. On elemental metals' clean boundaries this method missed its lab check, as in earlier studies, since real polycrystals resisted up to several times as much. The guests are an ordered array, relaxed from the lowest site that a dilute search found."}, {"for": ["Ag at the Σ11 (113)[1-10] symmetric tilt boundary of Ir (fcc), 2.72 per nm²", "Ag at the Σ3 (111)[1-10] symmetric tilt boundary of W (bcc), 2.87 per nm²", "Ag at the Σ3 (112)[1-10] symmetric tilt boundary of Ir (fcc), 2.76 per nm²", "Ag at the Σ3 (112)[1-10] symmetric tilt boundary of W (bcc), 2.71 per nm²", "Ag at the Σ5 (001) twist boundary of Ir (fcc), 2.71 per nm²", "Ag at the Σ5 (210)[001] symmetric tilt boundary of Ir (fcc), 3.03 per nm²", "Ag at the Σ5 (210)[001] symmetric tilt boundary of W (bcc), 1.11 per nm²", "Ag at the Σ5 (310)[001] symmetric tilt boundary of Ir (fcc), 4.28 per nm²", "Ag at the Σ5 (310)[001] symmetric tilt boundary of W (bcc), 3.15 per nm²", "Ag at the Σ7 (321)[-111] symmetric tilt boundary of Ir (fcc), 3.62 per nm²"], "about": "Landauer transmission from plane-wave DFT, in r²SCAN, PBEsol, LAK (the meta-GGA of Lebeda, Aschebrock and Kümmel) and PBEsol+SOC (with spin–orbit coupling), across one flat, ordered boundary that r²SCAN relaxed from potentials' proposals. The resistance leaves out the perfect crystals' ballistic one. We found no usable measurement of what a known amount of an impurity adds to a boundary's resistance. On elemental metals' clean boundaries this method missed its lab check, as in earlier studies, since real polycrystals resisted up to several times as much. The guests are an ordered array, relaxed from the lowest site that a dilute search found."}], "members": [{"member": "Ag at the Σ11 (113)[1-10] symmetric tilt boundary of Cu (fcc), 3.14 per nm²", "note": "The clean boundary has 0.065 fΩ m² in r²SCAN. In r²SCAN and PBEsol and LAK this cell or the clean one lacks the second, refined self-consistent run, so their difference is less sure.", "r²SCAN": 19.0, "PBEsol": 18.0, "LAK": 20.0}, {"member": "Ag at the Σ11 (332)[1-10] symmetric tilt boundary of Cu (fcc), 3.34 per nm²", "note": "The clean boundary has 0.183 fΩ m² in r²SCAN. In r²SCAN and PBEsol and LAK this cell or the clean one lacks the second, refined self-consistent run, so their difference is less sure.", "r²SCAN": 7.0, "PBEsol": 7.0, "LAK": 8.0}, {"member": "Ag at the Σ13 (320)[001] symmetric tilt boundary of Cu (fcc), 4.34 per nm²", "note": "The clean boundary has 0.117 fΩ m² in r²SCAN. In r²SCAN and PBEsol and LAK this cell or the clean one lacks the second, refined self-consistent run, so their difference is less sure.", "r²SCAN": 48.0, "PBEsol": 45.0, "LAK": 52.0}, {"member": "Ag at the Σ13 (431)[-111] symmetric tilt boundary of Cu (fcc), 3.07 per nm²", "note": "The clean boundary has 0.141 fΩ m² in r²SCAN. In r²SCAN and PBEsol and LAK this cell or the clean one lacks the second, refined self-consistent run, so their difference is less sure.", "r²SCAN": 19.0, "PBEsol": 19.0, "LAK": 19.0}, {"member": "Ag at the Σ13 (510)[001] symmetric tilt boundary of Cu (fcc), 3.07 per nm²", "note": "The clean boundary has 0.112 fΩ m² in r²SCAN. In r²SCAN and PBEsol and LAK this cell or the clean one lacks the second, refined self-consistent run, so their difference is less sure.", "r²SCAN": 22.0, "PBEsol": 21.0, "LAK": 22.0}, {"member": "Ag at the Σ17 (410)[001] symmetric tilt boundary of Cu (fcc), 3.79 per nm²", "note": "The clean boundary has 0.129 fΩ m² in r²SCAN. In r²SCAN and PBEsol and LAK this cell or the clean one lacks the second, refined self-consistent run, so their difference is less sure.", "r²SCAN": 24.0, "PBEsol": 23.0, "LAK": 25.0}, {"member": "Ag at the Σ19 (331)[1-10] symmetric tilt boundary of Cu (fcc), 3.59 per nm²", "note": "The clean boundary has 0.255 fΩ m² in r²SCAN. In r²SCAN and PBEsol and LAK this cell or the clean one lacks the second, refined self-consistent run, so their difference is less sure.", "r²SCAN": 23.0, "PBEsol": 22.0, "LAK": 24.0}, {"member": "Ag at the Σ27 (115)[1-10] symmetric tilt boundary of Cu (fcc), 3.01 per nm²", "note": "The clean boundary has 0.121 fΩ m² in r²SCAN. The bicrystal in which it was searched was distorted even in its grains' middles, so thicker grains may have another form. In r²SCAN and PBEsol and LAK this cell or the clean one lacks the second, refined self-consistent run, so their difference is less sure.", "r²SCAN": 13.0, "PBEsol": 12.0, "LAK": 15.0}, {"member": "Ag at the Σ3 (111)[1-10] symmetric tilt boundary of Cu (fcc), 3.01 per nm²", "note": "The clean boundary has 0.0251 fΩ m² in r²SCAN. In r²SCAN the guest hardly binds to this boundary, if at all, so it wouldn't gather there. Its site lies 0.0 Å from the plane. In r²SCAN and PBEsol and LAK this cell or the clean one lacks the second, refined self-consistent run, so their difference is less sure.", "r²SCAN": 117.0, "PBEsol": 110.0, "LAK": 122.0}, {"member": "Ag at the Σ3 (112)[1-10] symmetric tilt boundary of Cu (fcc), 3.19 per nm²", "note": "The clean boundary has 0.105 fΩ m² in r²SCAN. In r²SCAN and PBEsol and LAK this cell or the clean one lacks the second, refined self-consistent run, so their difference is less sure.", "r²SCAN": 37.0, "PBEsol": 36.0, "LAK": 39.0}, {"member": "Ag at the Σ5 (001) twist boundary of Cu (fcc), 3.13 per nm²", "note": "The clean boundary has 0.158 fΩ m² in r²SCAN. In r²SCAN and PBEsol and LAK this cell or the clean one lacks the second, refined self-consistent run, so their difference is less sure.", "r²SCAN": 4.0, "PBEsol": 3.0, "LAK": 4.0}, {"member": "Ag at the Σ5 (210)[001] symmetric tilt boundary of Cu (fcc), 3.5 per nm²", "note": "The clean boundary has 0.142 fΩ m² in r²SCAN.", "r²SCAN": 34.0, "PBEsol": 33.0, "LAK": 37.0}, {"member": "Ag at the Σ5 (310)[001] symmetric tilt boundary of Cu (fcc), 2.47 per nm²", "note": "The clean boundary has 0.153 fΩ m² in r²SCAN.", "r²SCAN": 10.0, "PBEsol": 10.0, "LAK": 11.0}, {"member": "Ag at the Σ7 (111) twist boundary of Cu (fcc), 2.58 per nm²", "note": "The clean boundary has 0.104 fΩ m² in r²SCAN. From its start at the searched site the grains slid by 0.4 Å, and neighbours' distances changed by up to 2.0 Å. So the boundary has changed its form, and the added resistance includes that. In r²SCAN and PBEsol and LAK this cell or the clean one lacks the second, refined self-consistent run, so their difference is less sure.", "r²SCAN": 15.0, "PBEsol": 16.0, "LAK": 15.0}, {"member": "Ag at the Σ7 (321)[-111] symmetric tilt boundary of Cu (fcc), 4.18 per nm²", "note": "The clean boundary has 0.157 fΩ m² in r²SCAN. From its start at the searched site the grains slid by 0.4 Å, and neighbours' distances changed by up to 0.3 Å. So the boundary has changed its form, and the added resistance includes that. In r²SCAN and PBEsol and LAK this cell or the clean one lacks the second, refined self-consistent run, so their difference is less sure.", "r²SCAN": 19.0, "PBEsol": 19.0, "LAK": 19.0}, {"member": "Ag at the Σ9 (111)/(-1-15)[1-10] asymmetric tilt boundary of Cu (fcc), 3.01 per nm²", "note": "The clean boundary has 0.143 fΩ m² in r²SCAN. A lower candidate was set aside, since its grains had distorted to their middles or its relaxation hadn't ended. In r²SCAN and PBEsol and LAK this cell or the clean one lacks the second, refined self-consistent run, so their difference is less sure.", "r²SCAN": 9.0, "PBEsol": 9.0, "LAK": 10.0}, {"member": "Ag at the Σ9 (114)[1-10] symmetric tilt boundary of Cu (fcc), 3.69 per nm²", "note": "The clean boundary has 0.118 fΩ m² in r²SCAN. Few or none of the search's random starts led straight to this form, so a lower one may well exist. In r²SCAN and PBEsol and LAK this cell or the clean one lacks the second, refined self-consistent run, so their difference is less sure.", "r²SCAN": 13.0, "PBEsol": 13.0, "LAK": 14.0}, {"member": "Ag at the Σ9 (221)[1-10] symmetric tilt boundary of Cu (fcc), 2.61 per nm²", "note": "The clean boundary has 0.248 fΩ m² in r²SCAN.", "r²SCAN": 5.0, "PBEsol": 5.0, "LAK": 5.0}, {"member": "Ag at the (10-11)[1-210] symmetric tilt boundary of Ru (hcp), 2.53 per nm²", "note": "The clean boundary has 0.284 fΩ m² in r²SCAN. In r²SCAN and PBEsol and LAK this cell or the clean one lacks the second, refined self-consistent run, so their difference is less sure.", "r²SCAN": 64.0, "PBEsol": 64.0, "LAK": 65.0}, {"member": "Ag at the (10-12)[1-210] symmetric tilt boundary of Ru (hcp), 2.92 per nm²", "note": "The clean boundary has 0.544 fΩ m² in r²SCAN. In r²SCAN and PBEsol and LAK this cell or the clean one lacks the second, refined self-consistent run, so their difference is less sure. In the transmission's longer slab r²SCAN leaves a force of 0.12 eV/Å on a relaxed atom.", "r²SCAN": 8.0, "PBEsol": 8.0, "LAK": 8.0}, {"member": "Ag at the (10-13)[1-210] symmetric tilt boundary of Ru (hcp), 2.25 per nm²", "note": "The clean boundary has 0.319 fΩ m² in r²SCAN. In r²SCAN and PBEsol and LAK this cell or the clean one lacks the second, refined self-consistent run, so their difference is less sure. In the transmission's longer slab r²SCAN leaves a force of 0.14 eV/Å on a relaxed atom.", "r²SCAN": 44.0, "PBEsol": 43.0, "LAK": 45.0}, {"member": "Ag at the (11-21)[1-100] symmetric tilt boundary of Ru (hcp), 2.39 per nm²", "note": "The clean boundary has 0.396 fΩ m² in r²SCAN. In r²SCAN and PBEsol and LAK this cell or the clean one lacks the second, refined self-consistent run, so their difference is less sure.", "r²SCAN": 29.0, "PBEsol": 28.0, "LAK": 29.0}, {"member": "Ag at the (11-22)[1-100] symmetric tilt boundary of Ru (hcp), 4.23 per nm²", "note": "The clean boundary has 0.392 fΩ m² in r²SCAN. In r²SCAN and PBEsol and LAK this cell or the clean one lacks the second, refined self-consistent run, so their difference is less sure.", "r²SCAN": 55.0, "PBEsol": 55.0, "LAK": 56.0}, {"member": "Ag at the (11-23)[1-100] symmetric tilt boundary of Ru (hcp), 3.63 per nm²", "note": "The clean boundary has 0.649 fΩ m² in r²SCAN. In r²SCAN and PBEsol and LAK this cell or the clean one lacks the second, refined self-consistent run, so their difference is less sure. In the transmission's longer slab r²SCAN leaves a force of 0.12 eV/Å on a relaxed atom.", "r²SCAN": 4.0, "PBEsol": 4.0, "LAK": 5.0}, {"member": "Ag at the (11-24)[1-100] symmetric tilt boundary of Ru (hcp), 3.1 per nm²", "note": "The clean boundary has 0.743 fΩ m² in r²SCAN. In r²SCAN and PBEsol and LAK this cell or the clean one lacks the second, refined self-consistent run, so their difference is less sure. In the transmission's longer slab r²SCAN leaves a force of 0.17 eV/Å on a relaxed atom.", "r²SCAN": -8.0, "PBEsol": -8.0, "LAK": -8.0}, {"member": "Ag at the (20-21)[1-210] symmetric tilt boundary of Ru (hcp), 4.18 per nm²", "note": "The clean boundary has 0.466 fΩ m² in r²SCAN. In r²SCAN and PBEsol and LAK this cell or the clean one lacks the second, refined self-consistent run, so their difference is less sure. In the transmission's longer slab r²SCAN leaves a force of 0.17 eV/Å on a relaxed atom.", "r²SCAN": 51.0, "PBEsol": 50.0, "LAK": 52.0}, {"member": "Ag at the (21-31) twin boundary of Ru (hcp), 3.21 per nm²", "note": "The clean boundary has 0.767 fΩ m² in r²SCAN. In r²SCAN and PBEsol and LAK this cell or the clean one lacks the second, refined self-consistent run, so their difference is less sure.", "r²SCAN": 10.0, "PBEsol": 9.0, "LAK": 11.0}, {"member": "Ag at the Σ11 (113)[1-10] symmetric tilt boundary of Ir (fcc), 2.72 per nm²", "note": "The clean boundary has 0.284 fΩ m² in r²SCAN. In r²SCAN and PBEsol and LAK and PBEsol+SOC this cell or the clean one lacks the second, refined self-consistent run, so their difference is less sure.", "r²SCAN": 71.0, "PBEsol": 68.0, "LAK": 74.0, "PBEsol+SOC": 52.0}, {"member": "Ag at the Σ11 (113)[1-10] symmetric tilt boundary of Mo (bcc), 3.04 per nm²", "note": "The clean boundary has 0.858 fΩ m² in r²SCAN. In r²SCAN and PBEsol and LAK this cell or the clean one lacks the second, refined self-consistent run, so their difference is less sure. In the transmission's longer slab r²SCAN leaves a force of 0.17 eV/Å on a relaxed atom.", "r²SCAN": 27.0, "PBEsol": 26.0, "LAK": 29.0}, {"member": "Ag at the Σ11 (113)[1-10] symmetric tilt boundary of Rh (fcc), 2.78 per nm²", "note": "The clean boundary has 0.194 fΩ m² in r²SCAN. In r²SCAN and PBEsol and LAK this cell or the clean one lacks the second, refined self-consistent run, so their difference is less sure.", "r²SCAN": 65.0, "PBEsol": 61.0, "LAK": 68.0}, {"member": "Ag at the Σ11 (332)[1-10] symmetric tilt boundary of Mo (bcc), 4.3 per nm²", "note": "The clean boundary has 0.914 fΩ m² in r²SCAN. In r²SCAN and PBEsol and LAK this cell or the clean one lacks the second, refined self-consistent run, so their difference is less sure. In the transmission's longer slab r²SCAN leaves a force of 0.13 eV/Å on a relaxed atom.", "r²SCAN": 31.0, "PBEsol": 29.0, "LAK": 33.0}, {"member": "Ag at the Σ13 (431)[-111] symmetric tilt boundary of Mo (bcc), 3.95 per nm²", "note": "The clean boundary has 0.811 fΩ m² in r²SCAN. In r²SCAN and PBEsol and LAK this cell or the clean one lacks the second, refined self-consistent run, so their difference is less sure. In the transmission's longer slab r²SCAN leaves a force of 0.11 eV/Å on a relaxed atom.", "r²SCAN": 14.0, "PBEsol": 16.0, "LAK": 13.0}, {"member": "Ag at the Σ13 (510)[001] symmetric tilt boundary of Mo (bcc), 3.95 per nm²", "note": "The clean boundary has 0.588 fΩ m² in r²SCAN. In r²SCAN and PBEsol and LAK this cell or the clean one lacks the second, refined self-consistent run, so their difference is less sure.", "r²SCAN": 77.0, "PBEsol": 78.0, "LAK": 76.0}, {"member": "Ag at the Σ17 (530)[001] symmetric tilt boundary of Mo (bcc), 3.46 per nm²", "note": "The clean boundary has 0.861 fΩ m² in r²SCAN. In r²SCAN and PBEsol and LAK this cell or the clean one lacks the second, refined self-consistent run, so their difference is less sure.", "r²SCAN": 8.0, "PBEsol": 8.0, "LAK": 6.0}, {"member": "Ag at the Σ19 (116)[1-10] symmetric tilt boundary of Mo (bcc), 3.27 per nm²", "note": "The clean boundary has 0.851 fΩ m² in r²SCAN. In r²SCAN and PBEsol and LAK this cell or the clean one lacks the second, refined self-consistent run, so their difference is less sure.", "r²SCAN": 10.0, "PBEsol": 13.0, "LAK": 7.0}, {"member": "Ag at the Σ3 (110) twist boundary of Mo (bcc), 2.37 per nm²", "note": "The clean boundary has 0.76 fΩ m² in r²SCAN. In r²SCAN and PBEsol and LAK this cell or the clean one lacks the second, refined self-consistent run, so their difference is less sure.", "r²SCAN": 20.0, "PBEsol": 19.0, "LAK": 20.0}, {"member": "Ag at the Σ3 (111)[1-10] symmetric tilt boundary of Mo (bcc), 2.91 per nm²", "note": "The clean boundary has 0.787 fΩ m² in r²SCAN. In r²SCAN and PBEsol and LAK this cell or the clean one lacks the second, refined self-consistent run, so their difference is less sure.", "r²SCAN": 29.0, "PBEsol": 25.0, "LAK": 35.0}, {"member": "Ag at the Σ3 (111)[1-10] symmetric tilt boundary of Rh (fcc), 3.2 per nm²", "note": "The clean boundary has 0.0737 fΩ m² in r²SCAN. In r²SCAN and PBEsol and LAK this cell or the clean one lacks the second, refined self-consistent run, so their difference is less sure.", "r²SCAN": 168.0, "PBEsol": 155.0, "LAK": 191.0}, {"member": "Ag at the Σ3 (111)[1-10] symmetric tilt boundary of W (bcc), 2.87 per nm²", "note": "The clean boundary has 1.47 fΩ m² in r²SCAN. The methods differ by more than twofold on what the guest adds, so its size is unsettled. In r²SCAN and PBEsol and LAK and PBEsol+SOC this cell or the clean one lacks the second, refined self-consistent run, so their difference is less sure.", "r²SCAN": 10.0, "PBEsol": 4.0, "LAK": 13.0, "PBEsol+SOC": 23.0}, {"member": "Ag at the Σ3 (112)[1-10] symmetric tilt boundary of Ir (fcc), 2.76 per nm²", "note": "The clean boundary has 0.575 fΩ m² in r²SCAN. In r²SCAN and PBEsol and LAK and PBEsol+SOC this cell or the clean one lacks the second, refined self-consistent run, so their difference is less sure.", "r²SCAN": 14.0, "PBEsol": 14.0, "LAK": 14.0, "PBEsol+SOC": 14.0}, {"member": "Ag at the Σ3 (112)[1-10] symmetric tilt boundary of Mo (bcc), 2.74 per nm²", "note": "The clean boundary has 0.66 fΩ m² in r²SCAN. In r²SCAN and PBEsol and LAK this cell or the clean one lacks the second, refined self-consistent run, so their difference is less sure. In the transmission's longer slab r²SCAN leaves a force of 0.12 eV/Å on a relaxed atom.", "r²SCAN": 23.0, "PBEsol": 21.0, "LAK": 26.0}, {"member": "Ag at the Σ3 (112)[1-10] symmetric tilt boundary of Rh (fcc), 2.83 per nm²", "note": "The clean boundary has 0.368 fΩ m² in r²SCAN. In r²SCAN and PBEsol and LAK this cell or the clean one lacks the second, refined self-consistent run, so their difference is less sure.", "r²SCAN": 20.0, "PBEsol": 18.0, "LAK": 24.0}, {"member": "Ag at the Σ3 (112)[1-10] symmetric tilt boundary of W (bcc), 2.71 per nm²", "note": "The clean boundary has 0.995 fΩ m² in r²SCAN. In r²SCAN and PBEsol and LAK and PBEsol+SOC this cell or the clean one lacks the second, refined self-consistent run, so their difference is less sure. In the transmission's longer slab r²SCAN leaves a force of 0.11 eV/Å on a relaxed atom.", "r²SCAN": 33.0, "PBEsol": 28.0, "LAK": 49.0, "PBEsol+SOC": 26.0}, {"member": "Ag at the Σ5 (001) twist boundary of Ir (fcc), 2.71 per nm²", "note": "The clean boundary has 0.604 fΩ m² in r²SCAN. In r²SCAN and PBEsol and LAK and PBEsol+SOC this cell or the clean one lacks the second, refined self-consistent run, so their difference is less sure.", "r²SCAN": 27.0, "PBEsol": 25.0, "LAK": 29.0, "PBEsol+SOC": 23.0}, {"member": "Ag at the Σ5 (001) twist boundary of Mo (bcc), 2.01 per nm²", "note": "The clean boundary has 1.12 fΩ m² in r²SCAN. In r²SCAN and PBEsol and LAK this cell or the clean one lacks the second, refined self-consistent run, so their difference is less sure. In the transmission's longer slab r²SCAN leaves a force of 0.12 eV/Å on a relaxed atom.", "r²SCAN": 14.0, "PBEsol": 13.0, "LAK": 14.0}, {"member": "Ag at the Σ5 (001) twist boundary of Rh (fcc), 2.77 per nm²", "note": "The clean boundary has 0.398 fΩ m² in r²SCAN. In r²SCAN and PBEsol and LAK this cell or the clean one lacks the second, refined self-consistent run, so their difference is less sure.", "r²SCAN": 23.0, "PBEsol": 21.0, "LAK": 26.0}, {"member": "Ag at the Σ5 (210)[001] symmetric tilt boundary of Ir (fcc), 3.03 per nm²", "note": "The clean boundary has 0.456 fΩ m² in r²SCAN. In r²SCAN and PBEsol and LAK and PBEsol+SOC this cell or the clean one lacks the second, refined self-consistent run, so their difference is less sure.", "r²SCAN": 31.0, "PBEsol": 29.0, "LAK": 32.0, "PBEsol+SOC": 29.0}, {"member": "Ag at the Σ5 (210)[001] symmetric tilt boundary of Mo (bcc), 1.13 per nm²", "note": "The clean boundary has 0.946 fΩ m² in r²SCAN. In r²SCAN and PBEsol and LAK this cell or the clean one lacks the second, refined self-consistent run, so their difference is less sure.", "r²SCAN": 6.0, "PBEsol": 5.0, "LAK": 7.0}, {"member": "Ag at the Σ5 (210)[001] symmetric tilt boundary of Rh (fcc), 3.1 per nm²", "note": "The clean boundary has 0.309 fΩ m² in r²SCAN. In r²SCAN and PBEsol and LAK this cell or the clean one lacks the second, refined self-consistent run, so their difference is less sure. In the transmission's longer slab r²SCAN leaves a force of 0.11 eV/Å on a relaxed atom.", "r²SCAN": 33.0, "PBEsol": 30.0, "LAK": 35.0}, {"member": "Ag at the Σ5 (210)[001] symmetric tilt boundary of W (bcc), 1.11 per nm²", "note": "The clean boundary has 1.41 fΩ m² in r²SCAN. In r²SCAN and PBEsol and LAK and PBEsol+SOC this cell or the clean one lacks the second, refined self-consistent run, so their difference is less sure. In the transmission's longer slab r²SCAN leaves a force of 0.14 eV/Å on a relaxed atom.", "r²SCAN": 9.0, "PBEsol": 7.0, "LAK": 11.0, "PBEsol+SOC": 6.0}, {"member": "Ag at the Σ5 (310)[001] symmetric tilt boundary of Ir (fcc), 4.28 per nm²", "note": "The clean boundary has 0.789 fΩ m² in r²SCAN. From its start at the searched site the grains slid by 0.6 Å, and neighbours' distances changed by up to 0.4 Å. So the boundary has changed its form, and the added resistance includes that. In r²SCAN and PBEsol and LAK and PBEsol+SOC this cell or the clean one lacks the second, refined self-consistent run, so their difference is less sure. In the transmission's longer slab r²SCAN leaves a force of 0.10 eV/Å on a relaxed atom.", "r²SCAN": 3.0, "PBEsol": 2.0, "LAK": 3.0, "PBEsol+SOC": -1.0}, {"member": "Ag at the Σ5 (310)[001] symmetric tilt boundary of Mo (bcc), 3.19 per nm²", "note": "The clean boundary has 0.668 fΩ m² in r²SCAN. In r²SCAN and PBEsol and LAK this cell or the clean one lacks the second, refined self-consistent run, so their difference is less sure.", "r²SCAN": 65.0, "PBEsol": 64.0, "LAK": 68.0}, {"member": "Ag at the Σ5 (310)[001] symmetric tilt boundary of Rh (fcc), 4.38 per nm²", "note": "The clean boundary has 0.525 fΩ m² in r²SCAN. From its start at the searched site the grains slid by 0.6 Å, and neighbours' distances changed by up to 0.4 Å. So the boundary has changed its form, and the added resistance includes that. In r²SCAN and PBEsol and LAK this cell or the clean one lacks the second, refined self-consistent run, so their difference is less sure. In the transmission's longer slab r²SCAN leaves a force of 0.12 eV/Å on a relaxed atom.", "r²SCAN": 13.0, "PBEsol": 12.0, "LAK": 14.0}, {"member": "Ag at the Σ5 (310)[001] symmetric tilt boundary of W (bcc), 3.15 per nm²", "note": "The clean boundary has 1.13 fΩ m² in r²SCAN. In r²SCAN and PBEsol and LAK and PBEsol+SOC this cell or the clean one lacks the second, refined self-consistent run, so their difference is less sure.", "r²SCAN": 42.0, "PBEsol": 43.0, "LAK": 54.0, "PBEsol+SOC": 38.0}, {"member": "Ag at the Σ7 (0001) twist boundary of Ru (hcp), 2.26 per nm²", "note": "The clean boundary has 0.627 fΩ m² in r²SCAN. From its start at the searched site the grains slid by 0.6 Å, and neighbours' distances changed by up to 0.6 Å. So the boundary has changed its form, and the added resistance includes that. In r²SCAN and PBEsol and LAK this cell or the clean one lacks the second, refined self-consistent run, so their difference is less sure.", "r²SCAN": 8.0, "PBEsol": 8.0, "LAK": 8.0}, {"member": "Ag at the Σ7 (21-30)[0001] symmetric tilt boundary of Ru (hcp), 3.28 per nm²", "note": "The clean boundary has 0.576 fΩ m² in r²SCAN. In r²SCAN and PBEsol and LAK this cell or the clean one lacks the second, refined self-consistent run, so their difference is less sure.", "r²SCAN": 40.0, "PBEsol": 39.0, "LAK": 41.0}, {"member": "Ag at the Σ7 (321)[-111] symmetric tilt boundary of Ir (fcc), 3.62 per nm²", "note": "The clean boundary has 0.755 fΩ m² in r²SCAN. From its start at the searched site the grains slid by 1.2 Å, and neighbours' distances changed by up to 0.9 Å. So the boundary has changed its form, and the added resistance includes that. The methods differ by more than twofold on what the guest adds, so its size is unsettled. In r²SCAN and PBEsol and LAK and PBEsol+SOC this cell or the clean one lacks the second, refined self-consistent run, so their difference is less sure.", "r²SCAN": -11.0, "PBEsol": -9.0, "LAK": -15.0, "PBEsol+SOC": -5.0}, {"member": "Ag at the Σ7 (321)[-111] symmetric tilt boundary of Mo (bcc), 2.69 per nm²", "note": "The clean boundary has 0.767 fΩ m² in r²SCAN. From its start at the searched site the grains slid by 0.4 Å, and neighbours' distances changed by up to 0.3 Å. So the boundary has changed its form, and the added resistance includes that. In r²SCAN and PBEsol and LAK this cell or the clean one lacks the second, refined self-consistent run, so their difference is less sure. In the transmission's longer slab r²SCAN leaves a force of 0.12 eV/Å on a relaxed atom.", "r²SCAN": 16.0, "PBEsol": 14.0, "LAK": 18.0}, {"member": "Ag at the Σ7 (321)[-111] symmetric tilt boundary of Rh (fcc), 3.7 per nm²", "note": "The clean boundary has 0.503 fΩ m² in r²SCAN. From its start at the searched site the grains slid by 1.1 Å, and neighbours' distances changed by up to 0.9 Å. So the boundary has changed its form, and the added resistance includes that. In r²SCAN and PBEsol and LAK this cell or the clean one lacks the second, refined self-consistent run, so their difference is less sure.", "r²SCAN": -2.0, "PBEsol": -1.0, "LAK": -2.0}, {"member": "Ag at the Σ9 (114)[1-10] symmetric tilt boundary of Mo (bcc), 2.37 per nm²", "note": "The clean boundary has 0.891 fΩ m² in r²SCAN. In r²SCAN and PBEsol and LAK this cell or the clean one lacks the second, refined self-consistent run, so their difference is less sure.", "r²SCAN": 5.0, "PBEsol": 5.0, "LAK": 4.0}, {"member": "Ag at the Σ9 (114)[1-10] symmetric tilt boundary of Rh (fcc), 3.26 per nm²", "note": "The clean boundary has 0.41 fΩ m² in r²SCAN. In r²SCAN and PBEsol and LAK this cell or the clean one lacks the second, refined self-consistent run, so their difference is less sure.", "r²SCAN": 39.0, "PBEsol": 38.0, "LAK": 40.0}, {"member": "Ag at the Σ9 (221)[1-10] symmetric tilt boundary of Mo (bcc), 3.36 per nm²", "note": "The clean boundary has 0.894 fΩ m² in r²SCAN. In r²SCAN and PBEsol and LAK this cell or the clean one lacks the second, refined self-consistent run, so their difference is less sure. In the transmission's longer slab r²SCAN leaves a force of 0.12 eV/Å on a relaxed atom.", "r²SCAN": 3.0, "PBEsol": 4.0, "LAK": 3.0}, {"member": "Ag at the Σ9 (221)[1-10] symmetric tilt boundary of Rh (fcc), 2.31 per nm²", "note": "The clean boundary has 0.404 fΩ m² in r²SCAN. In r²SCAN and PBEsol and LAK this cell or the clean one lacks the second, refined self-consistent run, so their difference is less sure.", "r²SCAN": 13.0, "PBEsol": 12.0, "LAK": 14.0}, {"member": "Ag in place of Al at the (101)[010] symmetric tilt boundary of CuAl2 (θ phase), 4.34 per nm²", "note": "The clean boundary has 0.669 fΩ m² in r²SCAN. In r²SCAN and PBEsol and LAK this cell or the clean one lacks the second, refined self-consistent run, so their difference is less sure.", "r²SCAN": 1.0, "PBEsol": -1.0, "LAK": 5.0}, {"member": "Ag in place of Al at the (112)[1-10] symmetric tilt boundary of CuAl2 (θ phase), 1.21 per nm²", "note": "The clean boundary has 0.588 fΩ m² in r²SCAN. Its disturbed atoms lie in separate layers, or spread over more than 9 Å, so it may include a fault beside the named boundary, and its values are those of the whole. Few or none of the search's random starts led straight to this form, so a lower one may well exist. In r²SCAN and PBEsol and LAK this cell or the clean one lacks the second, refined self-consistent run, so their difference is less sure.", "r²SCAN": 4.0, "PBEsol": 3.0, "LAK": 4.0}, {"member": "Ag in place of Al at the (211) twin boundary of CuAl2 (θ phase), 2.71 per nm²", "note": "The clean boundary has 0.914 fΩ m² in r²SCAN. Its disturbed atoms lie in separate layers, or spread over more than 9 Å, so it may include a fault beside the named boundary, and its values are those of the whole. In r²SCAN and PBEsol and LAK this cell or the clean one lacks the second, refined self-consistent run, so their difference is less sure.", "r²SCAN": 30.0, "PBEsol": 33.0, "LAK": 29.0}, {"member": "Ag in place of Al at the Σ3 (111)[1-10] symmetric tilt boundary of NiAl (CsCl type), 3.52 per nm²", "note": "The clean boundary has 0.7 fΩ m² in r²SCAN. In r²SCAN and PBEsol and LAK this cell or the clean one lacks the second, refined self-consistent run, so their difference is less sure.", "r²SCAN": 19.0, "PBEsol": 19.0, "LAK": 22.0}, {"member": "Ag in place of Al at the Σ3 (111)[1-10] symmetric tilt boundary of RuAl (CsCl type), 3.24 per nm²", "note": "The clean boundary has 1.5 fΩ m² in r²SCAN. In r²SCAN and PBEsol and LAK this cell or the clean one lacks the second, refined self-consistent run, so their difference is less sure.", "r²SCAN": -27.0, "PBEsol": -28.0, "LAK": -27.0}, {"member": "Ag in place of Al at the Σ3 (112)[1-10] symmetric tilt boundary of NiAl (CsCl type), 2.49 per nm²", "note": "The clean boundary has 0.291 fΩ m² in r²SCAN. In r²SCAN and PBEsol and LAK this cell or the clean one lacks the second, refined self-consistent run, so their difference is less sure.", "r²SCAN": 15.0, "PBEsol": 15.0, "LAK": 15.0}, {"member": "Ag in place of Al at the Σ3 (112)[1-10] symmetric tilt boundary of RuAl (CsCl type), 2.29 per nm²", "note": "The clean boundary has 0.655 fΩ m² in r²SCAN. The dilute search set a lower form aside, since the host changed in it or the guest left. In r²SCAN and PBEsol and LAK this cell or the clean one lacks the second, refined self-consistent run, so their difference is less sure.", "r²SCAN": 32.0, "PBEsol": 31.0, "LAK": 33.0}, {"member": "Ag in place of Al at the Σ5 (210)[001] symmetric tilt boundary of Al3Sc (L12), 2.68 per nm²", "note": "The clean boundary has 1.54 fΩ m² in r²SCAN. In r²SCAN and PBEsol and LAK this cell or the clean one lacks the second, refined self-consistent run, so their difference is less sure.", "r²SCAN": 50.0, "PBEsol": 51.0, "LAK": 51.0}, {"member": "Ag in place of Al at the Σ5 (310)[001] symmetric tilt boundary of Al3Sc (L12), 1.89 per nm²", "note": "The clean boundary has 1.79 fΩ m² in r²SCAN. In r²SCAN and PBEsol and LAK this cell or the clean one lacks the second, refined self-consistent run, so their difference is less sure.", "r²SCAN": 10.0, "PBEsol": 9.0, "LAK": 10.0}, {"member": "Ag in place of Al at the Σ5 (310)[001] symmetric tilt boundary of CuAl2 (θ phase), 2.2 per nm²", "note": "The clean boundary has 0.502 fΩ m² in r²SCAN. Its disturbed atoms lie in separate layers, or spread over more than 9 Å, so it may include a fault beside the named boundary, and its values are those of the whole. In r²SCAN and PBEsol and LAK this cell or the clean one lacks the second, refined self-consistent run, so their difference is less sure.", "r²SCAN": 23.0, "PBEsol": 27.0, "LAK": 24.0}, {"member": "Ag in place of Al at the Σ5 (310)[001] symmetric tilt boundary of NiAl (CsCl type), 3.86 per nm²", "note": "The clean boundary has 0.575 fΩ m² in r²SCAN. From its start at the searched site the grains slid by 0.4 Å, and neighbours' distances changed by up to 0.3 Å. So the boundary has changed its form, and the added resistance includes that. In r²SCAN and PBEsol and LAK this cell or the clean one lacks the second, refined self-consistent run, so their difference is less sure.", "r²SCAN": 20.0, "PBEsol": 20.0, "LAK": 20.0}, {"member": "Ag in place of Al at the Σ5 (310)[001] symmetric tilt boundary of RuAl (CsCl type), 3.55 per nm²", "note": "The clean boundary has 2.39 fΩ m² in r²SCAN. The methods differ by more than twofold on what the guest adds, so its size is unsettled. In r²SCAN and PBEsol and LAK this cell or the clean one lacks the second, refined self-consistent run, so their difference is less sure. In the transmission's longer slab r²SCAN leaves a force of 0.12 eV/Å on a relaxed atom.", "r²SCAN": 8.0, "PBEsol": 6.0, "LAK": 12.0}, {"member": "Ag in place of Co at the Σ11 (113)[1-10] symmetric tilt boundary of CoSi2 (fluorite), 2.13 per nm²", "note": "The clean boundary has 1.99 fΩ m² in r²SCAN. In r²SCAN and PBEsol and LAK this cell or the clean one lacks the second, refined self-consistent run, so their difference is less sure.", "r²SCAN": 24.0, "PBEsol": 25.0, "LAK": 24.0}, {"member": "Ag in place of Cu at the (101)[010] symmetric tilt boundary of CuAl2 (θ phase), 4.34 per nm²", "note": "The clean boundary has 0.669 fΩ m² in r²SCAN. From its start at the searched site the grains slid by 0.1 Å, and neighbours' distances changed by up to 0.8 Å. So the boundary has changed its form, and the added resistance includes that. In r²SCAN and PBEsol and LAK this cell or the clean one lacks the second, refined self-consistent run, so their difference is less sure.", "r²SCAN": 24.0, "PBEsol": 22.0, "LAK": 27.0}, {"member": "Ag in place of Cu at the (112)[1-10] symmetric tilt boundary of CuAl2 (θ phase), 1.21 per nm²", "note": "The clean boundary has 0.588 fΩ m² in r²SCAN. Its disturbed atoms lie in separate layers, or spread over more than 9 Å, so it may include a fault beside the named boundary, and its values are those of the whole. Few or none of the search's random starts led straight to this form, so a lower one may well exist. In r²SCAN and PBEsol and LAK this cell or the clean one lacks the second, refined self-consistent run, so their difference is less sure.", "r²SCAN": 1.0, "PBEsol": 1.0, "LAK": 1.0}, {"member": "Ag in place of Cu at the (211) twin boundary of CuAl2 (θ phase), 2.71 per nm²", "note": "The clean boundary has 0.914 fΩ m² in r²SCAN. Its disturbed atoms lie in separate layers, or spread over more than 9 Å, so it may include a fault beside the named boundary, and its values are those of the whole. In r²SCAN and PBEsol and LAK this cell or the clean one lacks the second, refined self-consistent run, so their difference is less sure.", "r²SCAN": 2.0, "PBEsol": 3.0, "LAK": 2.0}, {"member": "Ag in place of Cu at the Σ5 (310)[001] symmetric tilt boundary of CuAl2 (θ phase), 2.2 per nm²", "note": "The clean boundary has 0.502 fΩ m² in r²SCAN. Its disturbed atoms lie in separate layers, or spread over more than 9 Å, so it may include a fault beside the named boundary, and its values are those of the whole. In r²SCAN and PBEsol and LAK this cell or the clean one lacks the second, refined self-consistent run, so their difference is less sure.", "r²SCAN": 1.0, "PBEsol": 1.0, "LAK": 0.0}, {"member": "Ag in place of Mo at the (112)[1-10] symmetric tilt boundary of MoSi2 (C11b), 2.44 per nm²", "note": "The clean boundary has 14.8 fΩ m² in r²SCAN. The methods differ by more than twofold on what the guest adds, so its size is unsettled. In r²SCAN and PBEsol and LAK this cell or the clean one lacks the second, refined self-consistent run, so their difference is less sure. That matters more in this crystal. In the transmission's longer slab r²SCAN leaves a force of 0.10 eV/Å on a relaxed atom. In r²SCAN, PBEsol and LAK: a crystal has few channels. ", "r²SCAN": -20.0, "PBEsol": -26.0, "LAK": -13.0}, {"member": "Ag in place of Ni at the (110) twin boundary of NiSi (MnP type), 2.94 per nm²", "note": "The clean boundary has 1.17 fΩ m² in r²SCAN. In r²SCAN and PBEsol and LAK this cell or the clean one lacks the second, refined self-consistent run, so their difference is less sure.", "r²SCAN": 2.0, "PBEsol": 2.0, "LAK": 2.0}, {"member": "Ag in place of Ni at the Σ3 (111)[1-10] symmetric tilt boundary of NiAl (CsCl type), 3.52 per nm²", "note": "The clean boundary has 0.7 fΩ m² in r²SCAN. In r²SCAN and PBEsol and LAK this cell or the clean one lacks the second, refined self-consistent run, so their difference is less sure.", "r²SCAN": 21.0, "PBEsol": 19.0, "LAK": 23.0}, {"member": "Ag in place of Ni at the Σ3 (112)[1-10] symmetric tilt boundary of NiAl (CsCl type), 2.49 per nm²", "note": "The clean boundary has 0.291 fΩ m² in r²SCAN. In r²SCAN and PBEsol and LAK this cell or the clean one lacks the second, refined self-consistent run, so their difference is less sure.", "r²SCAN": 3.0, "PBEsol": 3.0, "LAK": 3.0}, {"member": "Ag in place of Ni at the Σ5 (310)[001] symmetric tilt boundary of NiAl (CsCl type), 3.86 per nm²", "note": "The clean boundary has 0.575 fΩ m² in r²SCAN. In r²SCAN and PBEsol and LAK this cell or the clean one lacks the second, refined self-consistent run, so their difference is less sure.", "r²SCAN": 24.0, "PBEsol": 22.0, "LAK": 25.0}, {"member": "Ag in place of Ru at the Σ3 (111)[1-10] symmetric tilt boundary of RuAl (CsCl type), 3.24 per nm²", "note": "The clean boundary has 1.5 fΩ m² in r²SCAN. In r²SCAN the guest hardly binds to this boundary, if at all, so it wouldn't gather there. Its site lies 2.8 Å from the plane, inside a grain. In r²SCAN and PBEsol and LAK this cell or the clean one lacks the second, refined self-consistent run, so their difference is less sure.", "r²SCAN": 11.0, "PBEsol": 8.0, "LAK": 14.0}, {"member": "Ag in place of Ru at the Σ3 (112)[1-10] symmetric tilt boundary of RuAl (CsCl type), 2.29 per nm²", "note": "The clean boundary has 0.655 fΩ m² in r²SCAN. In r²SCAN the guest hardly binds to this boundary, if at all, so it wouldn't gather there. Its site lies 0.0 Å from the plane. In r²SCAN and PBEsol and LAK this cell or the clean one lacks the second, refined self-consistent run, so their difference is less sure.", "r²SCAN": 23.0, "PBEsol": 23.0, "LAK": 22.0}, {"member": "Ag in place of Ru at the Σ5 (310)[001] symmetric tilt boundary of RuAl (CsCl type), 3.55 per nm²", "note": "The clean boundary has 2.39 fΩ m² in r²SCAN. In r²SCAN the guest hardly binds to this boundary, if at all, so it wouldn't gather there. Its site lies 0.4 Å from the plane. In r²SCAN and PBEsol and LAK this cell or the clean one lacks the second, refined self-consistent run, so their difference is less sure. In the transmission's longer slab r²SCAN leaves a force of 0.11 eV/Å on a relaxed atom.", "r²SCAN": -8.0, "PBEsol": -8.0, "LAK": -7.0}, {"member": "Ag in place of Sc at the Σ5 (210)[001] symmetric tilt boundary of Al3Sc (L12), 2.68 per nm²", "note": "The clean boundary has 1.54 fΩ m² in r²SCAN. In r²SCAN and PBEsol and LAK this cell or the clean one lacks the second, refined self-consistent run, so their difference is less sure.", "r²SCAN": 52.0, "PBEsol": 58.0, "LAK": 50.0}, {"member": "Ag in place of Si at the (011) twin boundary of NiSi (MnP type), 3.01 per nm²", "note": "The clean boundary has 1.84 fΩ m² in r²SCAN. In r²SCAN the guest hardly binds to this boundary, if at all, so it wouldn't gather there. Its site lies 1.1 Å from the plane. In r²SCAN and PBEsol and LAK this cell or the clean one lacks the second, refined self-consistent run, so their difference is less sure.", "r²SCAN": 40.0, "PBEsol": 39.0, "LAK": 41.0}, {"member": "Ag in place of Si at the (011) twin boundary of TiSi2 (C54), 3.53 per nm²", "note": "The clean boundary has 0.827 fΩ m² in r²SCAN. In r²SCAN and PBEsol and LAK this cell or the clean one lacks the second, refined self-consistent run, so their difference is less sure.", "r²SCAN": 126.0, "PBEsol": 132.0, "LAK": 129.0}, {"member": "Ag in place of Si at the (110) twin boundary of NiSi (MnP type), 2.94 per nm²", "note": "The clean boundary has 1.17 fΩ m² in r²SCAN. In r²SCAN and PBEsol and LAK this cell or the clean one lacks the second, refined self-consistent run, so their difference is less sure.", "r²SCAN": 56.0, "PBEsol": 53.0, "LAK": 61.0}, {"member": "Ag in place of Si at the (112)[1-10] symmetric tilt boundary of MoSi2 (C11b), 1.22 per nm²", "note": "The clean boundary has 14.8 fΩ m² in r²SCAN. In r²SCAN and PBEsol and LAK this cell or the clean one lacks the second, refined self-consistent run, so their difference is less sure. That matters more in this crystal. In the transmission's longer slab r²SCAN leaves a force of 0.11 eV/Å on a relaxed atom. In r²SCAN, PBEsol and LAK: a crystal has few channels. ", "r²SCAN": 7.0, "PBEsol": 6.0, "LAK": 12.0}, {"member": "Ag in place of Si at the Σ11 (113)[1-10] symmetric tilt boundary of CoSi2 (fluorite), 2.13 per nm²", "note": "The clean boundary has 1.99 fΩ m² in r²SCAN. In r²SCAN and PBEsol and LAK this cell or the clean one lacks the second, refined self-consistent run, so their difference is less sure.", "r²SCAN": -7.0, "PBEsol": -6.0, "LAK": -7.0}, {"member": "Ag in place of Ti at the (011) twin boundary of TiSi2 (C54), 3.53 per nm²", "note": "The clean boundary has 0.827 fΩ m² in r²SCAN. In r²SCAN and PBEsol and LAK this cell or the clean one lacks the second, refined self-consistent run, so their difference is less sure.", "r²SCAN": 363.0, "PBEsol": 378.0, "LAK": 356.0}, {"member": "Ag in place of Ti at the (113) twin boundary of TiSi2 (C54), 2.79 per nm²", "note": "The clean boundary has 1.67 fΩ m² in r²SCAN. In r²SCAN and PBEsol and LAK this cell or the clean one lacks the second, refined self-consistent run, so their difference is less sure.", "r²SCAN": 17.0, "PBEsol": 19.0, "LAK": 17.0}], "agreement": {"margin": 3.0, "all methods": {"on_each_member's_sign": {"agree": 85, "disagree": 0, "too_close_to_tell": 11}, "on_each_pair's_order": {"agree": 3859, "disagree": 21, "too_close_to_tell": 680}}, "PBEsol against r²SCAN": {"on_each_member's_sign": {"agree": 85, "disagree": 0, "too_close_to_tell": 11}, "on_each_pair's_order": {"agree": 3971, "disagree": 1, "too_close_to_tell": 588}, "mean_difference": -0.646, "mean_absolute_difference_as_percent_of_the_mean_size": 5.9, "mean_absolute_difference_in_changes_between_members_as_percent_of_their_mean_size": 7.6}, "LAK against r²SCAN": {"on_each_member's_sign": {"agree": 87, "disagree": 0, "too_close_to_tell": 9}, "on_each_pair's_order": {"agree": 3982, "disagree": 6, "too_close_to_tell": 572}, "mean_difference": 1.53, "mean_absolute_difference_as_percent_of_the_mean_size": 7.0, "mean_absolute_difference_in_changes_between_members_as_percent_of_their_mean_size": 8.6}, "PBEsol+SOC against r²SCAN": {"on_each_member's_sign": {"agree": 9, "disagree": 0, "too_close_to_tell": 1}, "on_each_pair's_order": {"agree": 39, "disagree": 1, "too_close_to_tell": 5}, "mean_difference": -2.4, "mean_absolute_difference_as_percent_of_the_mean_size": 24.7, "mean_absolute_difference_in_changes_between_members_as_percent_of_their_mean_size": 33.6}}}]}